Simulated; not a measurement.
{"material": "Al in Pd at 800 K", "family": "solutes at the grain boundaries of liners, plugs and other chip metals", "design": {"metal": "Pd", "solute": "Al", "kelvin": 800}, "subject": "A solute's segregation to high-angle grain boundaries of a metal", "method": "The DFT code: r²SCAN with PAW at 420 eV and Gaussian smearing of 0.2 eV, extrapolated to none, with spin where the host is Co, and a starting spin on solutes that may keep one. One solute lies in a crystal of 96 to 128 atoms, or at one of three high-angle boundaries in a periodic bicrystal of 80 to 112. The learned potential PET-OMat (or PET-MAD, for Ti, and for O and F in Co, Mo and W) picks up to four sites at each, and DFT relaxes them. The boundaries' widths, the harmonic vibrations and the thermal expansion come from such a potential. White and Coghlan's isotherm combines the sites. Each energy is corrected, from DFT's stress, for the strain that the cell would release if the grain could swell or the boundary widen. The boundary's stiffness is the potential's.", "check_against_measurements": {"summary": "No usable free energy of one solute was found measured in any of these metals, so the checks are on others. On fourteen pairs in Cu, Ni, Al, Pt and Nb, the change between two solutes was 0.28 eV off, against 0.46 for predicting no change, and on ten in Fe it was 0.55 against 0.35, mostly since P and S were 1.1 and 0.7 eV too strong, with nearly every large change in the right direction. The measured values were about 0.6 of ours, so the error grows with the strength. Four pairs in hcp metals were checked, which is too few for a verdict. Ca and Y in Mg (−0.37 and −0.25 eV) were near the −0.32 and −0.27 that we derived from single boundaries' profiles (Mouhib 2024, whose own value from the peak is about −0.16, and Robson 2016). Co and Cr in Zr were too strong by 1.2 and 0.5 eV, against tracer diffusion's −0.07 and 0 (Corvalán Moya 2007), and the cause is unchecked. In an as-grown Ru film, which needn't be at equilibrium, one impurity that segregates in our calculation wasn't enriched at the boundaries (Wang and co-workers). Nothing checks the deepest site or the added volume, and the clean boundaries' energies, which the reports print, failed a check against hot metals, by threefold in W and Mo.", "properties": {"free energy of segregation to the boundaries": {"bar": "unchecked", "least_change_taken_as_resolved": "0.7 eV"}}, "failed": {"a clean boundary's energy": "an error in a change of 0.60 in the logarithm, against a bar of 0.30 and 0.50 for predicting no change"}}, "limits": "Three ordered boundaries stand for a polycrystal's. The sites fill independently, so solutes neither attract nor repel one another, beyond their own images 5 to 10 Å away. Whether the solute would dissolve or precipitate isn't tested. A site is set aside if the boundary rebuilds around it and stays so without the solute. In the small cell one grain can slide about 1 Å towards a solute. Such sites are kept, and their number is rough. A solute with no preference comes out near −0.05 eV, since the sites that are counted can make several monolayers. The boundaries in Ti, hcp Co and Au include twins or other boundaries of low energy, since some that are more general rebuild in the potential. r²SCAN in the DFT code gives hcp Co a fault of −75 mJ/m², against a measured 27 (Korner 1983), and magnetises Pd, which is held nonmagnetic here. The causes are unchecked. A solute with spin starts from one state in each cell, and no lower one is sought. In test cells of non-magnetic metals, of which only Cu's had a grain boundary, other starts lowered none by more than 0.13 eV, except Co in Au (0.7 eV). At the twist boundaries of Ti and hcp Co, the k-mesh lacks some of the cell's symmetry along its long axis, which the DFT code may warn of. The effect wasn't measured.", "values": [{"property": "volume that one dissolved atom adds", "value": -1.951, "unit": "Å³"}, {"property": "free energy of segregation to the boundaries", "value": -0.271, "unit": "eV"}, {"property": "segregation energy at the deepest site that was calculated", "value": -0.602, "unit": "eV"}], "free_energy_of_segregation_eV_by_kelvin": {"400": -0.314, "500": -0.294, "600": -0.28, "700": -0.272, "800": -0.271, "900": -0.275}, "report": "Pd is fcc here, with a = 3.908 Å and a bulk modulus of 184 GPa.\nIn the grain, Al (in place of one Pd, 12 neighbours at 2.72 Å and the next at 3.92) changes the volume by -1.95 Å³, or -13% of one Pd atom's. The learned potential PET-OMat relaxed that cell, and r²SCAN's forces on it were too small to ask for a further step.\nThe energy to move one Al from the grain to each site, without vibrations, so that a negative one attracts it. The learned potential PET-OMat picked and first relaxed these sites, and r²SCAN in the DFT code relaxed them further wherever its forces asked for that. A site's number names a place in that clean boundary, and is the same for every solute in this metal. Its count can take in other sites that are nearly alike.\n  Σ5(210) tilt, clean 0.96 J/m² at 0 K:\n    -0.60 eV, counted as 5.9 sites/nm² (in place of one Pd, 0.5 Å from site 1, 9 neighbours at 2.40–2.58 Å and the next at 3.53)\n    -0.46 eV, counted as 5.9 sites/nm² (in place of one Pd, 0.3 Å from site 2, 9 neighbours at 2.37–2.71 Å and the next at 3.39)\n    -0.36 eV, counted as 5.9 sites/nm² (interstitial, 9 neighbours at 2.35–2.71 Å and the next at 3.22)\n  Σ9(221) tilt, clean 0.80 J/m² at 0 K:\n    -0.24 eV, counted as 8.7 sites/nm² (in place of one Pd, 0.1 Å from site 1, with like sites only 2.76 Å apart, 10 neighbours at 2.43–2.77 Å and the next at 3.81)\n    -0.02 eV, counted as 4.4 sites/nm² (in place of one Pd, 0.0 Å from site 8, with like sites only 2.76 Å apart, 12 neighbours at 2.61–2.78 Å and the next at 3.89)\n    -0.00 eV, counted as 4.4 sites/nm² (in place of one Pd, 0.1 Å from site 2, with like sites only 2.76 Å apart, 10 neighbours at 2.45–2.83 Å and the next at 3.57)\n    +0.06 eV, counted as 8.7 sites/nm² (interstitial, with like sites only 2.75 Å apart, 8 neighbours at 2.31–2.53 Å and the next at 3.44)\n  Σ5(100) twist, clean 0.73 J/m² at 0 K:\n    -0.11 eV, counted as 21.0 sites/nm² (in place of one Pd, 0.2 Å from site 1, with like sites only 2.55 Å apart, 10 neighbours at 2.43–3.06 Å and the next at 3.69)\n    -0.06 eV, counted as 21.0 sites/nm² (in place of one Pd, 0.0 Å from site 3, with like sites only 2.72 Å apart, 12 neighbours at 2.65–2.85 Å and the next at 3.87)\n    +0.11 eV, counted as 5.2 sites/nm² (in place of one Pd, 0.0 Å from site 4, 12 neighbours at 2.69–2.75 Å and the next at 3.81)\n    +0.20 eV, counted as 10.5 sites/nm² (interstitial, with the grains slid, 9 neighbours at 2.37–2.70 Å and the next at 3.25)\nTo the three boundaries together, at 800 K and a quarter of a monolayer, the free energy of segregation is -0.27 eV. It would be -0.36 without the vibrations and thermal expansion, which are the learned potential's, on the structures that it relaxed.", "cells": [{"cell": "clean grain", "k_mesh": [6, 6, 6], "energy_eV": -754458.8097940629, "stress_GPa": [[-0.1881, 0.0, 0.0], [0.0, -0.1881, -0.0], [0.0, -0.0, -0.1881]], "total_site_moment_bohr_magnetons": 0.0, "start_made_by": "the ideal lattice", "start_angstrom": {"symbols": ["Pd", "Pd", "Pd", "Pd", "Pd", "Pd", "Pd", "Pd", "Pd", "Pd", "Pd", "Pd", "Pd", "Pd", "Pd", "Pd", "Pd", "Pd", "Pd", "Pd", "Pd", "Pd", "Pd", "Pd", "Pd", "Pd", "Pd", "Pd", "Pd", "Pd", "Pd", "Pd", "Pd", "Pd", "Pd", "Pd", "Pd", "Pd", "Pd", "Pd", "Pd", "Pd", "Pd", "Pd", "Pd", "Pd", "Pd", "Pd", "Pd", "Pd", "Pd", "Pd", "Pd", "Pd", "Pd", "Pd", "Pd", "Pd", "Pd", "Pd", "Pd", "Pd", "Pd", "Pd", "Pd", "Pd", "Pd", "Pd", "Pd", "Pd", "Pd", "Pd", "Pd", "Pd", "Pd", "Pd", "Pd", "Pd", "Pd", "Pd", "Pd", "Pd", "Pd", "Pd", "Pd", "Pd", "Pd", "Pd", "Pd", "Pd", "Pd", "Pd", "Pd", "Pd", "Pd", "Pd", "Pd", "Pd", "Pd", "Pd", "Pd", "Pd", "Pd", "Pd", "Pd", "Pd", "Pd", "Pd"], "cell": [[11.7243, 0.0, 0.0], [0.0, 11.7243, 0.0], [0.0, 0.0, 11.7243]], "positions": [[0.0, 0.0, 0.0], [0.0, 1.95405, 1.95405], [1.95405, 0.0, 1.95405], [1.95405, 1.95405, 0.0], [0.0, 0.0, 3.9081], [0.0, 1.95405, 5.86215], [1.95405, 0.0, 5.86215], [1.95405, 1.95405, 3.9081], [0.0, 0.0, 7.8162], [0.0, 1.95405, 9.77025], [1.95405, 0.0, 9.77025], [1.95405, 1.95405, 7.8162], [0.0, 3.9081, 0.0], [0.0, 5.86215, 1.95405], [1.95405, 3.9081, 1.95405], [1.95405, 5.86215, 0.0], [0.0, 3.9081, 3.9081], [0.0, 5.86215, 5.86215], [1.95405, 3.9081, 5.86215], [1.95405, 5.86215, 3.9081], [0.0, 3.9081, 7.8162], [0.0, 5.86215, 9.77025], [1.95405, 3.9081, 9.77025], [1.95405, 5.86215, 7.8162], [0.0, 7.8162, 0.0], [0.0, 9.77025, 1.95405], [1.95405, 7.8162, 1.95405], [1.95405, 9.77025, 0.0], [0.0, 7.8162, 3.9081], [0.0, 9.77025, 5.86215], [1.95405, 7.8162, 5.86215], [1.95405, 9.77025, 3.9081], [0.0, 7.8162, 7.8162], [0.0, 9.77025, 9.77025], [1.95405, 7.8162, 9.77025], [1.95405, 9.77025, 7.8162], [3.9081, 0.0, 0.0], [3.9081, 1.95405, 1.95405], [5.86215, 0.0, 1.95405], [5.86215, 1.95405, 0.0], [3.9081, 0.0, 3.9081], [3.9081, 1.95405, 5.86215], [5.86215, 0.0, 5.86215], [5.86215, 1.95405, 3.9081], [3.9081, 0.0, 7.8162], [3.9081, 1.95405, 9.77025], [5.86215, 0.0, 9.77025], [5.86215, 1.95405, 7.8162], [3.9081, 3.9081, 0.0], [3.9081, 5.86215, 1.95405], [5.86215, 3.9081, 1.95405], [5.86215, 5.86215, 0.0], [3.9081, 3.9081, 3.9081], [3.9081, 5.86215, 5.86215], [5.86215, 3.9081, 5.86215], [5.86215, 5.86215, 3.9081], [3.9081, 3.9081, 7.8162], [3.9081, 5.86215, 9.77025], [5.86215, 3.9081, 9.77025], [5.86215, 5.86215, 7.8162], [3.9081, 7.8162, 0.0], [3.9081, 9.77025, 1.95405], [5.86215, 7.8162, 1.95405], [5.86215, 9.77025, 0.0], [3.9081, 7.8162, 3.9081], [3.9081, 9.77025, 5.86215], [5.86215, 7.8162, 5.86215], [5.86215, 9.77025, 3.9081], [3.9081, 7.8162, 7.8162], [3.9081, 9.77025, 9.77025], [5.86215, 7.8162, 9.77025], [5.86215, 9.77025, 7.8162], [7.8162, 0.0, 0.0], [7.8162, 1.95405, 1.95405], [9.77025, 0.0, 1.95405], [9.77025, 1.95405, 0.0], [7.8162, 0.0, 3.9081], [7.8162, 1.95405, 5.86215], [9.77025, 0.0, 5.86215], [9.77025, 1.95405, 3.9081], [7.8162, 0.0, 7.8162], [7.8162, 1.95405, 9.77025], [9.77025, 0.0, 9.77025], [9.77025, 1.95405, 7.8162], [7.8162, 3.9081, 0.0], [7.8162, 5.86215, 1.95405], [9.77025, 3.9081, 1.95405], [9.77025, 5.86215, 0.0], [7.8162, 3.9081, 3.9081], [7.8162, 5.86215, 5.86215], [9.77025, 3.9081, 5.86215], [9.77025, 5.86215, 3.9081], [7.8162, 3.9081, 7.8162], [7.8162, 5.86215, 9.77025], [9.77025, 3.9081, 9.77025], [9.77025, 5.86215, 7.8162], [7.8162, 7.8162, 0.0], [7.8162, 9.77025, 1.95405], [9.77025, 7.8162, 1.95405], [9.77025, 9.77025, 0.0], [7.8162, 7.8162, 3.9081], [7.8162, 9.77025, 5.86215], [9.77025, 7.8162, 5.86215], [9.77025, 9.77025, 3.9081], [7.8162, 7.8162, 7.8162], [7.8162, 9.77025, 9.77025], [9.77025, 7.8162, 9.77025], [9.77025, 9.77025, 7.8162]]}, "relaxed_by_dft_angstrom": {"symbols": ["Pd", "Pd", "Pd", "Pd", "Pd", "Pd", "Pd", "Pd", "Pd", "Pd", "Pd", "Pd", "Pd", "Pd", "Pd", "Pd", "Pd", "Pd", "Pd", "Pd", "Pd", "Pd", "Pd", "Pd", "Pd", "Pd", "Pd", "Pd", "Pd", "Pd", "Pd", "Pd", "Pd", "Pd", "Pd", "Pd", "Pd", "Pd", "Pd", "Pd", "Pd", "Pd", "Pd", "Pd", "Pd", "Pd", "Pd", "Pd", "Pd", "Pd", "Pd", "Pd", "Pd", "Pd", "Pd", "Pd", "Pd", "Pd", "Pd", "Pd", "Pd", "Pd", "Pd", "Pd", "Pd", "Pd", "Pd", "Pd", "Pd", "Pd", "Pd", "Pd", "Pd", "Pd", "Pd", "Pd", "Pd", "Pd", "Pd", "Pd", "Pd", "Pd", "Pd", "Pd", "Pd", "Pd", "Pd", "Pd", "Pd", "Pd", "Pd", "Pd", "Pd", "Pd", "Pd", "Pd", "Pd", "Pd", "Pd", "Pd", "Pd", "Pd", "Pd", "Pd", "Pd", "Pd", "Pd", "Pd"], "cell": [[11.7243, 0.0, 0.0], [0.0, 11.7243, 0.0], [0.0, 0.0, 11.7243]], "positions": [[0.0, 0.0, 0.0], [0.0, 1.95405, 1.95405], [1.95405, 0.0, 1.95405], [1.95405, 1.95405, 0.0], [0.0, 0.0, 3.9081], [0.0, 1.95405, 5.86215], [1.95405, 0.0, 5.86215], [1.95405, 1.95405, 3.9081], [0.0, 0.0, 7.8162], [0.0, 1.95405, 9.77025], [1.95405, 0.0, 9.77025], [1.95405, 1.95405, 7.8162], [0.0, 3.9081, 0.0], [0.0, 5.86215, 1.95405], [1.95405, 3.9081, 1.95405], [1.95405, 5.86215, 0.0], [0.0, 3.9081, 3.9081], [0.0, 5.86215, 5.86215], [1.95405, 3.9081, 5.86215], [1.95405, 5.86215, 3.9081], [0.0, 3.9081, 7.8162], [0.0, 5.86215, 9.77025], [1.95405, 3.9081, 9.77025], [1.95405, 5.86215, 7.8162], [0.0, 7.8162, 0.0], [0.0, 9.77025, 1.95405], [1.95405, 7.8162, 1.95405], [1.95405, 9.77025, 0.0], [0.0, 7.8162, 3.9081], [0.0, 9.77025, 5.86215], [1.95405, 7.8162, 5.86215], [1.95405, 9.77025, 3.9081], [0.0, 7.8162, 7.8162], [0.0, 9.77025, 9.77025], [1.95405, 7.8162, 9.77025], [1.95405, 9.77025, 7.8162], [3.9081, 0.0, 0.0], [3.9081, 1.95405, 1.95405], [5.86215, 0.0, 1.95405], [5.86215, 1.95405, 0.0], [3.9081, 0.0, 3.9081], [3.9081, 1.95405, 5.86215], [5.86215, 0.0, 5.86215], [5.86215, 1.95405, 3.9081], [3.9081, 0.0, 7.8162], [3.9081, 1.95405, 9.77025], [5.86215, 0.0, 9.77025], [5.86215, 1.95405, 7.8162], [3.9081, 3.9081, 0.0], [3.9081, 5.86215, 1.95405], [5.86215, 3.9081, 1.95405], [5.86215, 5.86215, 0.0], [3.9081, 3.9081, 3.9081], [3.9081, 5.86215, 5.86215], [5.86215, 3.9081, 5.86215], [5.86215, 5.86215, 3.9081], [3.9081, 3.9081, 7.8162], [3.9081, 5.86215, 9.77025], [5.86215, 3.9081, 9.77025], [5.86215, 5.86215, 7.8162], [3.9081, 7.8162, 0.0], [3.9081, 9.77025, 1.95405], [5.86215, 7.8162, 1.95405], [5.86215, 9.77025, 0.0], [3.9081, 7.8162, 3.9081], [3.9081, 9.77025, 5.86215], [5.86215, 7.8162, 5.86215], [5.86215, 9.77025, 3.9081], [3.9081, 7.8162, 7.8162], [3.9081, 9.77025, 9.77025], [5.86215, 7.8162, 9.77025], [5.86215, 9.77025, 7.8162], [7.8162, 0.0, 0.0], [7.8162, 1.95405, 1.95405], [9.77025, 0.0, 1.95405], [9.77025, 1.95405, 0.0], [7.8162, 0.0, 3.9081], [7.8162, 1.95405, 5.86215], [9.77025, 0.0, 5.86215], [9.77025, 1.95405, 3.9081], [7.8162, 0.0, 7.8162], [7.8162, 1.95405, 9.77025], [9.77025, 0.0, 9.77025], [9.77025, 1.95405, 7.8162], [7.8162, 3.9081, 0.0], [7.8162, 5.86215, 1.95405], [9.77025, 3.9081, 1.95405], [9.77025, 5.86215, 0.0], [7.8162, 3.9081, 3.9081], [7.8162, 5.86215, 5.86215], [9.77025, 3.9081, 5.86215], [9.77025, 5.86215, 3.9081], [7.8162, 3.9081, 7.8162], [7.8162, 5.86215, 9.77025], [9.77025, 3.9081, 9.77025], [9.77025, 5.86215, 7.8162], [7.8162, 7.8162, 0.0], [7.8162, 9.77025, 1.95405], [9.77025, 7.8162, 1.95405], [9.77025, 9.77025, 0.0], [7.8162, 7.8162, 3.9081], [7.8162, 9.77025, 5.86215], [9.77025, 7.8162, 5.86215], [9.77025, 9.77025, 3.9081], [7.8162, 7.8162, 7.8162], [7.8162, 9.77025, 9.77025], [9.77025, 7.8162, 9.77025], [9.77025, 9.77025, 7.8162]]}}, {"cell": "grain with one Al", "site": "in place of one Pd, 12 neighbours at 2.72 Å and the next at 3.92", "energy_from_the_grain_eV": 0.0, "k_mesh": [6, 6, 6], "energy_eV": -748016.3523117582, "stress_GPa": [[0.0352, 0.0, -0.0], [0.0, 0.0352, -0.0], [-0.0, -0.0, 0.0352]], "total_site_moment_bohr_magnetons": 0.0, "start_made_by": "relaxation in the learned potential PET-OMat", "start_angstrom": {"symbols": ["Al", "Pd", "Pd", "Pd", "Pd", "Pd", "Pd", "Pd", "Pd", "Pd", "Pd", "Pd", "Pd", "Pd", "Pd", "Pd", "Pd", "Pd", "Pd", "Pd", "Pd", "Pd", "Pd", "Pd", "Pd", "Pd", "Pd", "Pd", "Pd", "Pd", "Pd", "Pd", "Pd", "Pd", "Pd", "Pd", "Pd", "Pd", "Pd", "Pd", "Pd", "Pd", "Pd", "Pd", "Pd", "Pd", "Pd", "Pd", "Pd", "Pd", "Pd", "Pd", "Pd", "Pd", "Pd", "Pd", "Pd", "Pd", "Pd", "Pd", "Pd", "Pd", "Pd", "Pd", "Pd", "Pd", "Pd", "Pd", "Pd", "Pd", "Pd", "Pd", "Pd", "Pd", "Pd", "Pd", "Pd", "Pd", "Pd", "Pd", "Pd", "Pd", "Pd", "Pd", "Pd", "Pd", "Pd", "Pd", "Pd", "Pd", "Pd", "Pd", "Pd", "Pd", "Pd", "Pd", "Pd", "Pd", "Pd", "Pd", "Pd", "Pd", "Pd", "Pd", "Pd", "Pd", "Pd", "Pd"], "cell": [[11.7243, 0.0, 0.0], [0.0, 11.7243, 0.0], [0.0, 0.0, 11.7243]], "positions": [[0.001141, 0.002503, 0.005775], [0.001141, 1.928232, 1.931504], [1.92687, 0.002503, 1.931504], [1.92687, 1.928232, 0.005775], [0.001141, 0.002503, 3.921842], [0.001141, 1.959336, 5.867925], [1.957975, 0.002503, 5.867925], [1.949319, 1.95068, 3.906591], [0.001141, 0.002503, 7.814008], [0.001141, 1.928232, 9.804347], [1.92687, 0.002503, 9.804347], [1.949319, 1.95068, 7.829259], [0.001141, 3.91857, 0.005775], [0.001141, 5.864653, 1.962608], [1.949319, 3.903319, 1.953952], [1.957975, 5.864653, 0.005775], [0.001141, 3.908683, 3.911955], [0.001141, 5.864653, 5.867925], [1.954344, 3.908736, 5.867925], [1.954344, 5.864653, 3.912008], [0.001141, 3.908683, 7.823895], [0.001141, 5.864653, 9.773242], [1.949319, 3.903319, 9.781898], [1.954344, 5.864653, 7.823842], [0.001141, 7.810736, 0.005775], [0.001141, 9.801075, 1.931504], [1.949319, 7.825987, 1.953952], [1.92687, 9.801075, 0.005775], [0.001141, 7.820623, 3.911955], [0.001141, 9.76997, 5.867925], [1.954344, 7.82057, 5.867925], [1.949319, 9.778626, 3.906591], [0.001141, 7.820623, 7.823895], [0.001141, 9.801075, 9.804347], [1.949319, 7.825987, 9.781898], [1.949319, 9.778626, 7.829259], [3.917209, 0.002503, 0.005775], [3.901958, 1.95068, 1.953952], [5.863291, 0.002503, 1.962608], [5.863291, 1.959336, 0.005775], [3.907321, 0.002503, 3.911955], [3.907375, 1.955705, 5.867925], [5.863291, 0.002503, 5.867925], [5.863291, 1.955705, 3.912008], [3.907321, 0.002503, 7.823895], [3.901958, 1.95068, 9.781898], [5.863291, 0.002503, 9.773242], [5.863291, 1.955705, 7.823842], [3.907321, 3.908683, 0.005775], [3.907375, 5.864653, 1.958977], [5.863291, 3.908736, 1.958977], [5.863291, 5.864653, 0.005775], [3.905026, 3.906387, 3.909659], [3.908082, 5.864653, 5.867925], [5.863291, 3.909443, 5.867925], [5.863291, 5.864653, 3.912715], [3.905026, 3.906387, 7.826191], [3.907375, 5.864653, 9.776873], [5.863291, 3.908736, 9.776873], [5.863291, 5.864653, 7.823135], [3.907321, 7.820623, 0.005775], [3.901958, 9.778626, 1.953952], [5.863291, 7.82057, 1.958977], [5.863291, 9.76997, 0.005775], [3.905026, 7.822919, 3.909659], [3.907375, 9.773601, 5.867925], [5.863291, 7.819863, 5.867925], [5.863291, 9.773601, 3.912008], [3.905026, 7.822919, 7.826191], [3.901958, 9.778626, 9.781898], [5.863291, 7.82057, 9.776873], [5.863291, 9.773601, 7.823842], [7.809374, 0.002503, 0.005775], [7.824625, 1.95068, 1.953952], [9.799713, 0.002503, 1.931504], [9.799713, 1.928232, 0.005775], [7.819262, 0.002503, 3.911955], [7.819208, 1.955705, 5.867925], [9.768608, 0.002503, 5.867925], [9.777264, 1.95068, 3.906591], [7.819262, 0.002503, 7.823895], [7.824625, 1.95068, 9.781898], [9.799713, 0.002503, 9.804347], [9.777264, 1.95068, 7.829259], [7.819262, 3.908683, 0.005775], [7.819208, 5.864653, 1.958977], [9.777264, 3.903319, 1.953952], [9.768608, 5.864653, 0.005775], [7.821557, 3.906387, 3.909659], [7.818501, 5.864653, 5.867925], [9.772239, 3.908736, 5.867925], [9.772239, 5.864653, 3.912008], [7.821557, 3.906387, 7.826191], [7.819208, 5.864653, 9.776873], [9.777264, 3.903319, 9.781898], [9.772239, 5.864653, 7.823842], [7.819262, 7.820623, 0.005775], [7.824625, 9.778626, 1.953952], [9.777264, 7.825987, 1.953952], [9.799713, 9.801075, 0.005775], [7.821557, 7.822919, 3.909659], [7.819208, 9.773601, 5.867925], [9.772239, 7.82057, 5.867925], [9.777264, 9.778626, 3.906591], [7.821557, 7.822919, 7.826191], [7.824625, 9.778626, 9.781898], [9.777264, 7.825987, 9.781898], [9.777264, 9.778626, 7.829259]]}, "relaxed_by_dft_angstrom": {"symbols": ["Al", "Pd", "Pd", "Pd", "Pd", "Pd", "Pd", "Pd", "Pd", "Pd", "Pd", "Pd", "Pd", "Pd", "Pd", "Pd", "Pd", "Pd", "Pd", "Pd", "Pd", "Pd", "Pd", "Pd", "Pd", "Pd", "Pd", "Pd", "Pd", "Pd", "Pd", "Pd", "Pd", "Pd", "Pd", "Pd", "Pd", "Pd", "Pd", "Pd", "Pd", "Pd", "Pd", "Pd", "Pd", "Pd", "Pd", "Pd", "Pd", "Pd", "Pd", "Pd", "Pd", "Pd", "Pd", "Pd", "Pd", "Pd", "Pd", "Pd", "Pd", "Pd", "Pd", "Pd", "Pd", "Pd", "Pd", "Pd", "Pd", "Pd", "Pd", "Pd", "Pd", "Pd", "Pd", "Pd", "Pd", "Pd", "Pd", "Pd", "Pd", "Pd", "Pd", "Pd", "Pd", "Pd", "Pd", "Pd", "Pd", "Pd", "Pd", "Pd", "Pd", "Pd", "Pd", "Pd", "Pd", "Pd", "Pd", "Pd", "Pd", "Pd", "Pd", "Pd", "Pd", "Pd", "Pd", "Pd"], "cell": [[11.7243, 0.0, 0.0], [0.0, 11.7243, 0.0], [0.0, 0.0, 11.7243]], "positions": [[0.001141, 0.002503, 0.005775], [0.001141, 1.928232, 1.931504], [1.92687, 0.002503, 1.931504], [1.92687, 1.928232, 0.005775], [0.001141, 0.002503, 3.921842], [0.001141, 1.959336, 5.867925], [1.957975, 0.002503, 5.867925], [1.949319, 1.95068, 3.906591], [0.001141, 0.002503, 7.814008], [0.001141, 1.928232, 9.804347], [1.92687, 0.002503, 9.804347], [1.949319, 1.95068, 7.829259], [0.001141, 3.91857, 0.005775], [0.001141, 5.864653, 1.962608], [1.949319, 3.903319, 1.953952], [1.957975, 5.864653, 0.005775], [0.001141, 3.908683, 3.911955], [0.001141, 5.864653, 5.867925], [1.954343, 3.908736, 5.867925], [1.954343, 5.864653, 3.912008], [0.001141, 3.908683, 7.823895], [0.001141, 5.864653, 9.773242], [1.949319, 3.903319, 9.781898], [1.954343, 5.864653, 7.823842], [0.001141, 7.810736, 0.005775], [0.001141, 9.801075, 1.931504], [1.949319, 7.825987, 1.953952], [1.92687, 9.801075, 0.005775], [0.001141, 7.820623, 3.911955], [0.001141, 9.76997, 5.867925], [1.954343, 7.82057, 5.867925], [1.949319, 9.778626, 3.906591], [0.001141, 7.820623, 7.823895], [0.001141, 9.801075, 9.804347], [1.949319, 7.825987, 9.781898], [1.949319, 9.778626, 7.829259], [3.917208, 0.002503, 0.005775], [3.901958, 1.95068, 1.953952], [5.863291, 0.002503, 1.962608], [5.863291, 1.959336, 0.005775], [3.907321, 0.002503, 3.911955], [3.907375, 1.955705, 5.867925], [5.863291, 0.002503, 5.867925], [5.863291, 1.955705, 3.912008], [3.907321, 0.002503, 7.823895], [3.901958, 1.95068, 9.781898], [5.863291, 0.002503, 9.773242], [5.863291, 1.955705, 7.823842], [3.907321, 3.908683, 0.005775], [3.907375, 5.864653, 1.958977], [5.863291, 3.908736, 1.958977], [5.863291, 5.864653, 0.005775], [3.905026, 3.906387, 3.909659], [3.908081, 5.864653, 5.867925], [5.863291, 3.909443, 5.867925], [5.863291, 5.864653, 3.912715], [3.905026, 3.906387, 7.826191], [3.907375, 5.864653, 9.776873], [5.863291, 3.908736, 9.776873], [5.863291, 5.864653, 7.823135], [3.907321, 7.820623, 0.005775], [3.901958, 9.778626, 1.953952], [5.863291, 7.82057, 1.958977], [5.863291, 9.76997, 0.005775], [3.905026, 7.822919, 3.909659], [3.907375, 9.773601, 5.867925], [5.863291, 7.819863, 5.867925], [5.863291, 9.773601, 3.912008], [3.905026, 7.822919, 7.826191], [3.901958, 9.778626, 9.781898], [5.863291, 7.82057, 9.776873], [5.863291, 9.773601, 7.823842], [7.809374, 0.002503, 0.005775], [7.824625, 1.95068, 1.953952], [9.799713, 0.002503, 1.931504], [9.799713, 1.928232, 0.005775], [7.819262, 0.002503, 3.911955], [7.819208, 1.955705, 5.867925], [9.768608, 0.002503, 5.867925], [9.777264, 1.95068, 3.906591], [7.819262, 0.002503, 7.823895], [7.824625, 1.95068, 9.781898], [9.799713, 0.002503, 9.804347], [9.777264, 1.95068, 7.829259], [7.819262, 3.908683, 0.005775], [7.819208, 5.864653, 1.958977], [9.777264, 3.903319, 1.953952], [9.768608, 5.864653, 0.005775], [7.821557, 3.906387, 3.909659], [7.818501, 5.864653, 5.867925], [9.772239, 3.908736, 5.867925], [9.772239, 5.864653, 3.912008], [7.821557, 3.906387, 7.826191], [7.819208, 5.864653, 9.776873], [9.777264, 3.903319, 9.781898], [9.772239, 5.864653, 7.823842], [7.819262, 7.820623, 0.005775], [7.824625, 9.778626, 1.953952], [9.777264, 7.825987, 1.953952], [9.799713, 9.801075, 0.005775], [7.821557, 7.822919, 3.909659], [7.819208, 9.773601, 5.867925], [9.772239, 7.82057, 5.867925], [9.777264, 9.778626, 3.906591], [7.821557, 7.822919, 7.826191], [7.824625, 9.778626, 9.781898], [9.777264, 7.825987, 9.781898], [9.777264, 9.778626, 7.829259]]}}, {"cell": "clean Σ5(210) tilt boundary", "k_mesh": [4, 4, 2], "energy_eV": -614736.0621304845, "stress_GPa": [[2.4553, -0.009, 0.0613], [-0.009, 2.2455, 0.0176], [0.0613, 0.0176, -0.5007]], "total_site_moment_bohr_magnetons": 0.0, "start_made_by": "relaxation in the learned potential PET-OMat", "start_angstrom": {"symbols": ["Pd", "Pd", "Pd", "Pd", "Pd", "Pd", "Pd", "Pd", "Pd", "Pd", "Pd", "Pd", "Pd", "Pd", "Pd", "Pd", "Pd", "Pd", "Pd", "Pd", "Pd", "Pd", "Pd", "Pd", "Pd", "Pd", "Pd", "Pd", "Pd", "Pd", "Pd", "Pd", "Pd", "Pd", "Pd", "Pd", "Pd", "Pd", "Pd", "Pd", "Pd", "Pd", "Pd", "Pd", "Pd", "Pd", "Pd", "Pd", "Pd", "Pd", "Pd", "Pd", "Pd", "Pd", "Pd", "Pd", "Pd", "Pd", "Pd", "Pd", "Pd", "Pd", "Pd", "Pd", "Pd", "Pd", "Pd", "Pd", "Pd", "Pd", "Pd", "Pd", "Pd", "Pd", "Pd", "Pd", "Pd", "Pd", "Pd", "Pd", "Pd", "Pd", "Pd", "Pd", "Pd", "Pd", "Pd", "Pd"], "cell": [[7.8162, 0.0, 0.0], [0.0, 8.738777, 0.0], [-1.921483, 1.092347, 19.982565]], "positions": [[0.003328, 1.117722, 15.437052], [1.962753, 2.862383, 16.657819], [0.008077, 4.580934, 17.268816], [0.009167, 1.916829, 18.228467], [1.964155, 3.718393, 19.146506], [5.872721, 1.090583, 19.993841], [1.932519, 1.739813, 0.858611], [3.887507, 3.541377, 1.77665], [3.888597, 0.877273, 2.736301], [1.933921, 2.595823, 3.347298], [1.939297, 8.709873, 4.568064], [1.952086, 2.765202, 14.203869], [3.906492, 4.481781, 13.620165], [-0.002989, 1.815455, 12.638717], [1.949822, 3.610019, 11.7161], [1.949211, 0.979267, 10.899016], [-0.005713, 2.729103, 10.002558], [1.947464, 4.47894, 9.1061], [1.946852, 1.848188, 8.289016], [3.899663, 3.642751, 7.3664], [-0.009818, 0.976425, 6.384951], [1.944588, 2.693004, 5.801248], [1.957378, 5.48711, 15.437052], [3.916803, 7.231772, 16.657819], [1.962127, 8.950322, 17.268816], [1.963217, 6.286218, 18.228467], [3.918205, 8.087782, 19.146506], [0.010571, 5.459971, 19.993841], [3.886569, 6.109202, 0.858611], [5.841557, 7.910766, 1.77665], [5.842647, 5.246661, 2.736301], [3.887971, 6.965212, 3.347298], [3.893347, 4.340485, 4.568064], [3.906136, 7.134591, 14.203869], [5.860542, 8.85117, 13.620165], [1.951061, 6.184844, 12.638717], [3.903872, 7.979407, 11.7161], [3.903261, 5.348656, 10.899016], [1.948337, 7.098492, 10.002558], [3.901514, 8.848328, 9.1061], [3.900902, 6.217576, 8.289016], [5.853713, 8.01214, 7.3664], [1.944232, 5.345814, 6.384951], [3.898638, 7.062393, 5.801248], [3.911428, 1.117722, 15.437052], [5.870853, 2.862383, 16.657819], [3.916177, 4.580934, 17.268816], [3.917267, 1.916829, 18.228467], [5.872255, 3.718393, 19.146506], [1.964621, 1.090583, 19.993841], [5.840619, 1.739813, 0.858611], [-0.020593, 3.541377, 1.77665], [-0.019503, 0.877273, 2.736301], [5.842021, 2.595823, 3.347298], [5.847397, 8.709873, 4.568064], [5.860186, 2.765202, 14.203869], [-0.001608, 4.481781, 13.620165], [3.905111, 1.815455, 12.638717], [5.857922, 3.610019, 11.7161], [5.857311, 0.979267, 10.899016], [3.902387, 2.729103, 10.002558], [5.855564, 4.47894, 9.1061], [5.854952, 1.848188, 8.289016], [-0.008437, 3.642751, 7.3664], [3.898282, 0.976425, 6.384951], [5.852688, 2.693004, 5.801248], [5.865478, 5.48711, 15.437052], [0.008703, 7.231772, 16.657819], [5.870227, 8.950322, 17.268816], [5.871317, 6.286218, 18.228467], [0.010105, 8.087782, 19.146506], [3.918671, 5.459971, 19.993841], [-0.021531, 6.109202, 0.858611], [1.933457, 7.910766, 1.77665], [1.934547, 5.246661, 2.736301], [-0.020129, 6.965212, 3.347298], [-0.014753, 4.340485, 4.568064], [-0.001964, 7.134591, 14.203869], [1.952442, 8.85117, 13.620165], [5.859161, 6.184844, 12.638717], [-0.004228, 7.979407, 11.7161], [-0.004839, 5.348656, 10.899016], [5.856437, 7.098492, 10.002558], [-0.006586, 8.848328, 9.1061], [-0.007198, 6.217576, 8.289016], [1.945613, 8.01214, 7.3664], [5.852332, 5.345814, 6.384951], [-0.009462, 7.062393, 5.801248]]}, "relaxed_by_dft_angstrom": {"symbols": ["Pd", "Pd", "Pd", "Pd", "Pd", "Pd", "Pd", "Pd", "Pd", "Pd", "Pd", "Pd", "Pd", "Pd", "Pd", "Pd", "Pd", "Pd", "Pd", "Pd", "Pd", "Pd", "Pd", "Pd", "Pd", "Pd", "Pd", "Pd", "Pd", "Pd", "Pd", "Pd", "Pd", "Pd", "Pd", "Pd", "Pd", "Pd", "Pd", "Pd", "Pd", "Pd", "Pd", "Pd", "Pd", "Pd", "Pd", "Pd", "Pd", "Pd", "Pd", "Pd", "Pd", "Pd", "Pd", "Pd", "Pd", "Pd", "Pd", "Pd", "Pd", "Pd", "Pd", "Pd", "Pd", "Pd", "Pd", "Pd", "Pd", "Pd", "Pd", "Pd", "Pd", "Pd", "Pd", "Pd", "Pd", "Pd", "Pd", "Pd", "Pd", "Pd", "Pd", "Pd", "Pd", "Pd", "Pd", "Pd"], "cell": [[7.8162, 0.0, 0.0], [0.0, 8.738777, 0.0], [-1.921483, 1.092347, 19.982565]], "positions": [[0.003328, 1.117722, 15.437052], [1.962753, 2.862383, 16.657819], [0.008077, 4.580934, 17.268816], [0.009167, 1.916829, 18.228467], [1.964155, 3.718393, 19.146506], [5.872721, 1.090583, 19.993841], [1.932519, 1.739813, 0.858611], [3.887507, 3.541377, 1.77665], [3.888597, 0.877273, 2.736301], [1.933921, 2.595823, 3.347298], [1.939297, 8.709873, 4.568064], [1.952086, 2.765202, 14.203869], [3.906492, 4.481781, 13.620165], [-0.002989, 1.815455, 12.638717], [1.949822, 3.610019, 11.7161], [1.949211, 0.979267, 10.899016], [-0.005713, 2.729103, 10.002558], [1.947464, 4.47894, 9.1061], [1.946852, 1.848188, 8.289016], [3.899663, 3.642751, 7.3664], [-0.009818, 0.976425, 6.384951], [1.944588, 2.693004, 5.801248], [1.957378, 5.48711, 15.437052], [3.916803, 7.231772, 16.657819], [1.962127, 8.950322, 17.268816], [1.963217, 6.286218, 18.228467], [3.918205, 8.087782, 19.146506], [0.010571, 5.459971, 19.993841], [3.886569, 6.109202, 0.858611], [5.841557, 7.910766, 1.77665], [5.842647, 5.246661, 2.736301], [3.887971, 6.965212, 3.347298], [3.893347, 4.340485, 4.568064], [3.906136, 7.134591, 14.203869], [5.860542, 8.85117, 13.620165], [1.951061, 6.184844, 12.638717], [3.903872, 7.979407, 11.7161], [3.903261, 5.348656, 10.899016], [1.948337, 7.098492, 10.002558], [3.901514, 8.848328, 9.1061], [3.900902, 6.217576, 8.289016], [5.853713, 8.01214, 7.3664], [1.944232, 5.345814, 6.384951], [3.898638, 7.062393, 5.801248], [3.911428, 1.117722, 15.437052], [5.870853, 2.862383, 16.657819], [3.916177, 4.580934, 17.268816], [3.917267, 1.916829, 18.228467], [5.872255, 3.718393, 19.146506], [1.964621, 1.090583, 19.993841], [5.840619, 1.739813, 0.858611], [-0.020593, 3.541377, 1.77665], [-0.019503, 0.877273, 2.736301], [5.842021, 2.595823, 3.347298], [5.847397, 8.709873, 4.568064], [5.860186, 2.765202, 14.203869], [-0.001608, 4.481781, 13.620165], [3.905111, 1.815455, 12.638717], [5.857922, 3.610019, 11.7161], [5.857311, 0.979267, 10.899016], [3.902387, 2.729103, 10.002558], [5.855564, 4.47894, 9.1061], [5.854952, 1.848188, 8.289016], [-0.008437, 3.642751, 7.3664], [3.898282, 0.976425, 6.384951], [5.852688, 2.693004, 5.801248], [5.865478, 5.48711, 15.437052], [0.008703, 7.231772, 16.657819], [5.870227, 8.950322, 17.268816], [5.871317, 6.286218, 18.228467], [0.010105, 8.087782, 19.146506], [3.918671, 5.459971, 19.993841], [-0.021531, 6.109202, 0.858611], [1.933457, 7.910766, 1.77665], [1.934547, 5.246661, 2.736301], [-0.020129, 6.965212, 3.347298], [-0.014753, 4.340485, 4.568064], [-0.001964, 7.134591, 14.203869], [1.952442, 8.85117, 13.620165], [5.859161, 6.184844, 12.638717], [-0.004228, 7.979407, 11.7161], [-0.004839, 5.348656, 10.899016], [5.856437, 7.098492, 10.002558], [-0.006586, 8.848328, 9.1061], [-0.007198, 6.217576, 8.289016], [1.945613, 8.01214, 7.3664], [5.852332, 5.345814, 6.384951], [-0.009462, 7.062393, 5.801248]]}}, {"cell": "Σ5(210) tilt boundary with one Al", "site": "in place of one Pd, 0.5 Å from site 1, 9 neighbours at 2.40–2.58 Å and the next at 3.53", "energy_from_the_grain_eV": -0.602, "k_mesh": [4, 4, 2], "energy_eV": -608294.1669684887, "stress_GPa": [[2.607, 0.005, 0.064], [0.005, 2.4911, -0.3174], [0.064, -0.3174, 0.8607]], "total_site_moment_bohr_magnetons": 0.0, "start_made_by": "relaxation in the learned potential PET-OMat", "start_angstrom": {"symbols": ["Pd", "Pd", "Pd", "Pd", "Pd", "Pd", "Pd", "Pd", "Pd", "Pd", "Pd", "Pd", "Pd", "Pd", "Pd", "Pd", "Pd", "Pd", "Pd", "Pd", "Pd", "Pd", "Pd", "Pd", "Pd", "Pd", "Pd", "Pd", "Pd", "Pd", "Pd", "Pd", "Pd", "Pd", "Pd", "Pd", "Pd", "Pd", "Pd", "Pd", "Pd", "Pd", "Pd", "Al", "Pd", "Pd", "Pd", "Pd", "Pd", "Pd", "Pd", "Pd", "Pd", "Pd", "Pd", "Pd", "Pd", "Pd", "Pd", "Pd", "Pd", "Pd", "Pd", "Pd", "Pd", "Pd", "Pd", "Pd", "Pd", "Pd", "Pd", "Pd", "Pd", "Pd", "Pd", "Pd", "Pd", "Pd", "Pd", "Pd", "Pd", "Pd", "Pd", "Pd", "Pd", "Pd", "Pd", "Pd"], "cell": [[7.8162, 0.0, 0.0], [0.0, 8.738777, 0.0], [-1.921483, 1.092347, 19.982565]], "positions": [[0.00123, 1.130622, 15.43346], [1.962571, 2.679621, 16.659422], [0.010325, 4.393337, 17.274111], [0.012018, 1.706725, 18.243139], [1.966278, 3.500405, 19.157738], [5.875366, 0.853907, 20.01811], [1.941418, 1.491247, 0.884287], [3.889601, 3.254012, 1.780396], [3.890056, 0.605707, 2.791678], [1.915188, 2.30636, 3.408478], [1.926179, 8.546307, 4.601837], [1.947712, 2.95596, 14.20781], [3.906151, 4.672956, 13.607713], [-0.004182, 2.020367, 12.629582], [1.95277, 3.816858, 11.699716], [1.95587, 1.188458, 10.902711], [-0.006657, 2.960421, 9.974853], [1.964922, 4.703911, 9.038248], [1.933156, 2.038861, 8.290237], [3.898957, 3.828919, 7.321372], [-0.012132, 1.094999, 6.353386], [1.863562, 2.892321, 5.837794], [1.956572, 5.501757, 15.45472], [3.920855, 7.04925, 16.701355], [1.963714, 8.760773, 17.261007], [1.963814, 6.089902, 18.274652], [3.910493, 7.876334, 19.204946], [0.016284, 5.23944, 20.030762], [3.888786, 5.879221, 0.964399], [5.796718, 7.647769, 1.858337], [5.8305, 4.994395, 2.77096], [3.889799, 6.668924, 3.663054], [3.891676, 3.979117, 4.463241], [3.903642, 7.314076, 14.247962], [5.859727, 9.038913, 13.607652], [1.955505, 6.379659, 12.654323], [3.902916, 8.176341, 11.743175], [3.902944, 5.552679, 10.878064], [1.976068, 7.304858, 10.011258], [3.900635, 9.057216, 9.091076], [3.899605, 6.413001, 8.180899], [5.840939, 8.184649, 7.365868], [2.190814, 5.640151, 5.964751], [3.893781, 7.499561, 5.912696], [3.914099, 1.132292, 15.434925], [5.871264, 2.683821, 16.666383], [3.916502, 4.392654, 17.273713], [3.91678, 1.706878, 18.243247], [5.874216, 3.498831, 19.170552], [1.966733, 0.86374, 20.021006], [5.836284, 1.49079, 0.884091], [-0.019009, 3.286003, 1.801878], [-0.017789, 0.61958, 2.699143], [5.864802, 2.305616, 3.408358], [5.859364, 8.545107, 4.601567], [5.86128, 2.952124, 14.211162], [-0.003215, 4.674793, 13.598192], [3.90401, 2.023177, 12.638802], [5.853553, 3.816258, 11.701426], [5.84893, 1.188638, 10.902646], [3.901819, 2.94329, 9.97795], [5.83612, 4.704485, 9.038584], [5.866664, 2.039114, 8.289752], [-0.010641, 3.973049, 7.329255], [3.896517, 1.19928, 6.264219], [5.927364, 2.89313, 5.836898], [5.867452, 5.494958, 15.454991], [0.005546, 7.051343, 16.69662], [5.871456, 8.763411, 17.273713], [5.873544, 6.088308, 18.279271], [0.022509, 7.876155, 19.203617], [3.917492, 5.239871, 20.030423], [-0.019009, 5.885758, 0.927723], [1.981935, 7.648048, 1.857753], [1.950401, 4.994667, 2.769518], [-0.017293, 6.755715, 3.424958], [-0.013893, 4.272074, 4.527659], [-0.003011, 7.311797, 14.239536], [1.95091, 9.0411, 13.609459], [5.852549, 6.379784, 12.655047], [-0.004698, 8.170748, 11.735322], [-0.005954, 5.554921, 10.895581], [5.827426, 7.304892, 10.011122], [-0.008154, 9.061032, 9.138959], [-0.006901, 6.442288, 8.349599], [1.953951, 8.185919, 7.366623], [5.597118, 5.642441, 5.951448], [-0.012694, 7.104657, 5.88558]]}, "relaxed_by_dft_angstrom": {"symbols": ["Pd", "Pd", "Pd", "Pd", "Pd", "Pd", "Pd", "Pd", "Pd", "Pd", "Pd", "Pd", "Pd", "Pd", "Pd", "Pd", "Pd", "Pd", "Pd", "Pd", "Pd", "Pd", "Pd", "Pd", "Pd", "Pd", "Pd", "Pd", "Pd", "Pd", "Pd", "Pd", "Pd", "Pd", "Pd", "Pd", "Pd", "Pd", "Pd", "Pd", "Pd", "Pd", "Pd", "Al", "Pd", "Pd", "Pd", "Pd", "Pd", "Pd", "Pd", "Pd", "Pd", "Pd", "Pd", "Pd", "Pd", "Pd", "Pd", "Pd", "Pd", "Pd", "Pd", "Pd", "Pd", "Pd", "Pd", "Pd", "Pd", "Pd", "Pd", "Pd", "Pd", "Pd", "Pd", "Pd", "Pd", "Pd", "Pd", "Pd", "Pd", "Pd", "Pd", "Pd", "Pd", "Pd", "Pd", "Pd"], "cell": [[7.8162, 0.0, 0.0], [0.0, 8.738777, 0.0], [-1.921483, 1.092347, 19.982565]], "positions": [[0.000858, 1.136244, 15.432061], [1.962386, 2.671526, 16.661559], [0.007063, 4.384334, 17.265226], [0.014194, 1.698262, 18.24446], [1.965123, 3.496708, 19.158072], [5.874138, 0.847523, 20.015535], [1.941739, 1.491687, 0.881937], [3.889379, 3.253598, 1.787057], [3.890381, 0.608548, 2.790296], [1.909912, 2.298267, 3.411162], [1.929814, 8.539659, 4.600154], [1.94702, 2.966631, 14.204821], [3.906172, 4.677911, 13.616827], [-0.005148, 2.01927, 12.632312], [1.953593, 3.818487, 11.694969], [1.958635, 1.184081, 10.912115], [-0.007241, 2.963508, 9.980574], [1.965361, 4.71549, 9.028927], [1.93411, 2.043117, 8.299938], [3.899087, 3.833728, 7.327946], [-0.011461, 1.094699, 6.345101], [1.86324, 2.89938, 5.842756], [1.95361, 5.502155, 15.453112], [3.918276, 7.037315, 16.704534], [1.963291, 8.751491, 17.251392], [1.962455, 6.080079, 18.276645], [3.906167, 7.868915, 19.205251], [0.016973, 5.234704, 20.032939], [3.888451, 5.877435, 0.968005], [5.793622, 7.647701, 1.856121], [5.831889, 4.995773, 2.780128], [3.890799, 6.668417, 3.672808], [3.893247, 3.96302, 4.453098], [3.904497, 7.323544, 14.246835], [5.858806, 9.044961, 13.62042], [1.957513, 6.382137, 12.655812], [3.902419, 8.176699, 11.741522], [3.902544, 5.551317, 10.87908], [1.978928, 7.307921, 10.007927], [3.900761, 9.063603, 9.08687], [3.900033, 6.422945, 8.174696], [5.844896, 8.188455, 7.363302], [2.208727, 5.647243, 5.939814], [3.895786, 7.514154, 5.917964], [3.913503, 1.13933, 15.434455], [5.871121, 2.668918, 16.670991], [3.918284, 4.38354, 17.263408], [3.913111, 1.699383, 18.245715], [5.873379, 3.492274, 19.171335], [1.965604, 0.859714, 20.021193], [5.834251, 1.491665, 0.88243], [-0.018983, 3.290836, 1.80333], [-0.01788, 0.616852, 2.685235], [5.870085, 2.297048, 3.411654], [5.858037, 8.537694, 4.600269], [5.861391, 2.964369, 14.210876], [-0.003819, 4.679869, 13.598274], [3.904537, 2.024905, 12.642406], [5.851609, 3.817904, 11.697137], [5.8458, 1.1835, 10.911454], [3.901981, 2.945334, 9.977285], [5.835741, 4.715928, 9.028754], [5.866866, 2.04312, 8.2989], [-0.009608, 3.967619, 7.336262], [3.898194, 1.203168, 6.261843], [5.931139, 2.901607, 5.84195], [5.868982, 5.500898, 15.452946], [0.00705, 7.040695, 16.698007], [5.870031, 8.750848, 17.270806], [5.873141, 6.079335, 18.283851], [0.024441, 7.868808, 19.203735], [3.914886, 5.234522, 20.031847], [-0.019877, 5.885833, 0.927674], [1.985192, 7.647936, 1.856231], [1.94991, 4.996749, 2.779475], [-0.017898, 6.756869, 3.419838], [-0.012412, 4.272636, 4.531612], [-0.003457, 7.320954, 14.234594], [1.952575, 9.04618, 13.623042], [5.850362, 6.382768, 12.655249], [-0.004715, 8.167093, 11.73453], [-0.006213, 5.554063, 10.892264], [5.824078, 7.307949, 10.007582], [-0.007381, 9.069134, 9.146142], [-0.007296, 6.448371, 8.351842], [1.952011, 8.189506, 7.363357], [5.583496, 5.64955, 5.930528], [-0.010818, 7.104894, 5.887117]]}}, {"cell": "Σ5(210) tilt boundary with one Al", "site": "in place of one Pd, 0.3 Å from site 2, 9 neighbours at 2.37–2.71 Å and the next at 3.39", "energy_from_the_grain_eV": -0.458, "k_mesh": [4, 4, 2], "energy_eV": -608294.0446697484, "stress_GPa": [[2.703, -0.0076, 0.0622], [-0.0076, 2.4982, 0.3216], [0.0622, 0.3216, 0.4314]], "total_site_moment_bohr_magnetons": 0.0, "start_made_by": "relaxation in the learned potential PET-OMat", "start_angstrom": {"symbols": ["Pd", "Pd", "Pd", "Pd", "Pd", "Pd", "Pd", "Pd", "Pd", "Pd", "Pd", "Pd", "Pd", "Pd", "Pd", "Pd", "Pd", "Pd", "Pd", "Pd", "Pd", "Pd", "Pd", "Pd", "Pd", "Pd", "Pd", "Pd", "Pd", "Pd", "Pd", "Pd", "Pd", "Pd", "Pd", "Pd", "Pd", "Pd", "Pd", "Pd", "Pd", "Pd", "Pd", "Pd", "Pd", "Pd", "Pd", "Pd", "Pd", "Pd", "Pd", "Pd", "Pd", "Pd", "Pd", "Pd", "Pd", "Pd", "Pd", "Pd", "Pd", "Pd", "Pd", "Pd", "Pd", "Pd", "Pd", "Al", "Pd", "Pd", "Pd", "Pd", "Pd", "Pd", "Pd", "Pd", "Pd", "Pd", "Pd", "Pd", "Pd", "Pd", "Pd", "Pd", "Pd", "Pd", "Pd", "Pd"], "cell": [[7.8162, 0.0, 0.0], [0.0, 8.738777, 0.0], [-1.921483, 1.092347, 19.982565]], "positions": [[0.003665, 1.235183, 15.401052], [1.984703, 2.684816, 16.681786], [0.006797, 4.425331, 17.203568], [0.008247, 1.762686, 18.226242], [1.964961, 3.567341, 19.157465], [5.880734, 0.915045, 19.951676], [1.932477, 1.574664, 0.864271], [3.880382, 3.379825, 1.791919], [3.889385, 0.717751, 2.70992], [1.934022, 2.441432, 3.366935], [1.940303, 8.666324, 4.562471], [1.960962, 2.95531, 14.228947], [3.906027, 4.660529, 13.602065], [-0.002812, 1.999981, 12.64999], [1.948308, 3.775431, 11.727508], [1.944138, 1.125694, 10.92125], [-0.005209, 2.873338, 10.010228], [1.948333, 4.615772, 9.108389], [1.948201, 1.968872, 8.303585], [3.90099, 3.760316, 7.373605], [-0.009444, 1.079048, 6.375786], [1.943618, 2.791298, 5.808902], [1.93488, 5.549568, 15.464905], [3.915394, 7.08866, 16.669921], [1.851965, 8.716522, 17.118031], [1.94315, 6.131075, 18.214757], [3.918485, 7.916812, 19.134377], [0.010691, 5.291208, 19.993078], [3.876808, 5.947609, 0.860446], [5.841432, 7.744698, 1.755995], [5.842377, 5.092754, 2.727515], [3.891957, 6.822696, 3.36185], [3.894402, 4.298855, 4.565703], [3.905933, 7.294897, 14.226225], [5.870724, 9.01918, 13.634517], [1.918631, 6.361545, 12.690592], [3.90429, 8.131167, 11.744099], [3.903919, 5.507072, 10.915946], [1.940097, 7.240634, 10.03335], [3.902366, 8.978219, 9.124907], [3.90187, 6.343892, 8.305183], [5.854397, 8.126189, 7.379582], [1.944369, 5.451045, 6.366923], [3.89716, 7.162895, 5.807975], [3.910902, 1.116873, 15.438528], [5.845104, 2.682584, 16.681909], [3.915778, 4.429027, 17.26253], [3.91625, 1.715235, 18.226593], [5.871649, 3.568215, 19.157085], [1.956868, 0.914891, 19.951191], [5.841316, 1.575258, 0.857292], [-0.013765, 3.379841, 1.792335], [-0.019999, 0.717711, 2.711399], [5.841617, 2.443903, 3.359611], [5.846546, 8.666506, 4.558146], [5.850417, 2.955277, 14.229443], [-0.001686, 4.664657, 13.636213], [3.905248, 1.984992, 12.656228], [5.860379, 3.775086, 11.728037], [5.863499, 1.125835, 10.921214], [3.903233, 2.872971, 10.016369], [5.855813, 4.615698, 9.10913], [5.854561, 1.968672, 8.302152], [-0.009461, 3.759278, 7.371707], [3.898323, 1.079023, 6.374832], [5.851664, 2.78854, 5.80457], [5.887141, 5.547513, 15.465579], [0.007401, 6.943083, 16.774178], [5.980145, 8.715383, 17.117095], [5.890169, 6.132264, 18.214878], [0.009915, 7.915159, 19.091701], [3.918431, 5.297149, 20.011371], [-0.011363, 5.946842, 0.859671], [1.933611, 7.74656, 1.769008], [1.934737, 5.096384, 2.737057], [-0.024308, 6.822307, 3.359561], [-0.01582, 4.29945, 4.565021], [-0.002015, 7.324336, 14.435003], [1.942581, 9.019103, 13.634921], [5.891587, 6.361093, 12.691096], [-0.003877, 8.130036, 11.787584], [-0.00459, 5.49996, 10.911108], [5.865632, 7.240952, 10.033473], [-0.006167, 8.978806, 9.123575], [-0.007244, 6.341817, 8.297569], [1.94542, 8.126479, 7.38107], [5.852438, 5.451015, 6.365135], [-0.009825, 7.163878, 5.803955]]}, "relaxed_by_dft_angstrom": {"symbols": ["Pd", "Pd", "Pd", "Pd", "Pd", "Pd", "Pd", "Pd", "Pd", "Pd", "Pd", "Pd", "Pd", "Pd", "Pd", "Pd", "Pd", "Pd", "Pd", "Pd", "Pd", "Pd", "Pd", "Pd", "Pd", "Pd", "Pd", "Pd", "Pd", "Pd", "Pd", "Pd", "Pd", "Pd", "Pd", "Pd", "Pd", "Pd", "Pd", "Pd", "Pd", "Pd", "Pd", "Pd", "Pd", "Pd", "Pd", "Pd", "Pd", "Pd", "Pd", "Pd", "Pd", "Pd", "Pd", "Pd", "Pd", "Pd", "Pd", "Pd", "Pd", "Pd", "Pd", "Pd", "Pd", "Pd", "Pd", "Al", "Pd", "Pd", "Pd", "Pd", "Pd", "Pd", "Pd", "Pd", "Pd", "Pd", "Pd", "Pd", "Pd", "Pd", "Pd", "Pd", "Pd", "Pd", "Pd", "Pd"], "cell": [[7.8162, 0.0, 0.0], [0.0, 8.738777, 0.0], [-1.921483, 1.092347, 19.982565]], "positions": [[0.002982, 1.26503, 15.393469], [1.995429, 2.675915, 16.6852], [0.007542, 4.41409, 17.201933], [0.008235, 1.766081, 18.228221], [1.964911, 3.571128, 19.158057], [5.879861, 0.910836, 19.947053], [1.932509, 1.5737, 0.861384], [3.87874, 3.375333, 1.797476], [3.888865, 0.70926, 2.712157], [1.933239, 2.428604, 3.369295], [1.941868, 8.661361, 4.559373], [1.965345, 2.96621, 14.22655], [3.906241, 4.661664, 13.586227], [-0.003124, 1.99521, 12.658469], [1.945043, 3.768161, 11.721231], [1.941553, 1.117612, 10.926806], [-0.005775, 2.873129, 10.01253], [1.945619, 4.626849, 9.104089], [1.947294, 1.978689, 8.308142], [3.900885, 3.770673, 7.379835], [-0.008905, 1.087823, 6.359461], [1.946355, 2.803959, 5.813975], [1.934226, 5.551422, 15.467165], [3.915815, 7.096366, 16.667429], [1.832677, 8.709107, 17.099844], [1.946416, 6.134042, 18.21418], [3.9177, 7.91297, 19.131604], [0.010478, 5.289375, 19.991198], [3.873856, 5.944828, 0.858144], [5.84098, 7.739788, 1.75255], [5.842684, 5.086845, 2.732823], [3.88997, 6.813037, 3.361248], [3.895144, 4.29558, 4.564005], [3.905216, 7.29122, 14.217233], [5.870449, 9.018484, 13.648779], [1.911494, 6.358996, 12.693912], [3.903997, 8.122592, 11.740437], [3.903124, 5.50144, 10.914702], [1.937071, 7.242055, 10.034431], [3.902524, 8.989539, 9.12442], [3.901561, 6.3566, 8.311105], [5.855143, 8.135756, 7.382963], [1.944715, 5.460314, 6.353067], [3.899447, 7.175021, 5.812065], [3.911482, 1.103198, 15.44298], [5.835794, 2.676486, 16.685631], [3.915011, 4.435535, 17.264994], [3.916493, 1.713789, 18.230146], [5.87074, 3.571157, 19.158269], [1.9563, 0.910665, 19.946352], [5.840241, 1.571206, 0.857944], [-0.011768, 3.375394, 1.796516], [-0.0191, 0.708461, 2.712814], [5.842362, 2.43102, 3.360393], [5.8471, 8.663055, 4.552579], [5.845537, 2.964638, 14.226555], [-0.002121, 4.663827, 13.641421], [3.90493, 1.976479, 12.657215], [5.862679, 3.76843, 11.72145], [5.865469, 1.117627, 10.927095], [3.902847, 2.873556, 10.018002], [5.857866, 4.627105, 9.104587], [5.85566, 1.979106, 8.306364], [-0.009056, 3.769037, 7.374985], [3.898736, 1.086767, 6.364646], [5.851613, 2.801638, 5.808748], [5.886962, 5.547834, 15.467605], [0.007422, 6.911788, 16.784209], [5.997516, 8.709019, 17.101326], [5.886568, 6.133347, 18.213621], [0.009371, 7.911658, 19.082218], [3.918112, 5.292409, 20.02233], [-0.009071, 5.944313, 0.856958], [1.933901, 7.744354, 1.765808], [1.935723, 5.088546, 2.73965], [-0.022057, 6.811832, 3.357573], [-0.014126, 4.293322, 4.56153], [-0.001526, 7.337429, 14.457435], [1.942549, 9.019445, 13.648376], [5.898616, 6.359026, 12.694435], [-0.003947, 8.125252, 11.791805], [-0.004563, 5.494642, 10.914816], [5.868409, 7.241892, 10.035053], [-0.006783, 8.988611, 9.119671], [-0.006805, 6.353142, 8.299346], [1.944789, 8.135807, 7.383829], [5.852969, 5.45907, 6.352736], [-0.009903, 7.175217, 5.805308]]}}, {"cell": "Σ5(210) tilt boundary with one Al", "site": "interstitial, 9 neighbours at 2.35–2.71 Å and the next at 3.22", "energy_from_the_grain_eV": -0.364, "k_mesh": [4, 4, 2], "energy_eV": -615279.6423747776, "stress_GPa": [[1.0517, -0.0068, 0.0658], [-0.0068, 0.916, -0.0097], [0.0658, -0.0097, -2.1095]], "total_site_moment_bohr_magnetons": 0.0, "start_made_by": "relaxation in the learned potential PET-OMat", "start_angstrom": {"symbols": ["Pd", "Pd", "Pd", "Pd", "Pd", "Pd", "Pd", "Pd", "Pd", "Pd", "Pd", "Pd", "Pd", "Pd", "Pd", "Pd", "Pd", "Pd", "Pd", "Pd", "Pd", "Pd", "Pd", "Pd", "Pd", "Pd", "Pd", "Pd", "Pd", "Pd", "Pd", "Pd", "Pd", "Pd", "Pd", "Pd", "Pd", "Pd", "Pd", "Pd", "Pd", "Pd", "Pd", "Pd", "Pd", "Pd", "Pd", "Pd", "Pd", "Pd", "Pd", "Pd", "Pd", "Pd", "Pd", "Pd", "Pd", "Pd", "Pd", "Pd", "Pd", "Pd", "Pd", "Pd", "Pd", "Pd", "Pd", "Pd", "Pd", "Pd", "Pd", "Pd", "Pd", "Pd", "Pd", "Pd", "Pd", "Pd", "Pd", "Pd", "Pd", "Pd", "Pd", "Pd", "Pd", "Pd", "Pd", "Pd", "Al"], "cell": [[7.8162, 0.0, 0.0], [0.0, 8.738777, 0.0], [-1.921483, 1.092347, 19.982565]], "positions": [[-0.036136, 1.035017, 15.442085], [1.963411, 2.80706, 16.666383], [0.010034, 4.51485, 17.298044], [0.030634, 1.890082, 18.285384], [1.965109, 3.658738, 19.179904], [5.874843, 1.062753, 20.115], [1.936574, 1.697726, 0.902724], [3.888151, 3.495213, 1.799782], [3.889739, 0.843951, 2.781368], [1.938418, 2.566274, 3.368484], [1.9473, 8.712024, 4.587534], [1.953579, 2.788069, 14.207564], [3.906696, 4.498771, 13.592506], [0.017713, 1.875596, 12.595487], [1.952927, 3.640006, 11.694658], [1.952, 1.024588, 10.850092], [-0.001868, 2.779833, 9.970625], [1.949751, 4.528837, 9.09015], [1.949198, 1.90716, 8.264947], [3.901796, 3.712453, 7.355198], [-0.008227, 1.049135, 6.348824], [1.946302, 2.769672, 5.804617], [1.958449, 5.434456, 15.440683], [3.82694, 7.160931, 16.712256], [1.962311, 8.934608, 17.332791], [1.962516, 6.199283, 18.317567], [3.893665, 8.037178, 19.219605], [-0.00352, 5.399822, 20.030539], [3.888399, 6.053403, 0.911654], [5.837458, 7.874993, 1.832993], [5.84683, 5.208799, 2.754174], [3.889659, 6.922674, 3.381851], [3.893053, 4.352409, 4.571451], [3.829924, 7.148235, 14.173472], [5.862129, 8.924856, 13.360171], [1.954246, 6.187266, 12.572126], [3.883937, 8.013529, 11.663313], [3.922063, 5.376786, 10.876409], [1.950617, 7.135211, 9.969574], [3.901268, 8.902259, 9.06709], [3.908799, 6.268832, 8.288585], [5.858137, 8.074208, 7.363806], [1.946022, 5.41715, 6.373528], [3.900271, 7.128997, 5.821538], [3.953598, 1.036002, 15.441698], [5.871276, 2.777678, 16.67747], [3.915287, 4.514318, 17.298988], [3.897473, 1.889156, 18.284555], [5.873606, 3.660286, 19.168688], [1.965957, 1.04691, 20.058513], [5.839664, 1.696989, 0.900227], [-0.01895, 3.493911, 1.80233], [-0.017452, 0.847441, 2.811237], [5.840019, 2.564778, 3.363074], [5.842991, 8.710891, 4.587951], [5.863034, 2.764112, 14.202942], [0.003139, 4.498807, 13.591341], [3.889197, 1.875637, 12.596081], [5.860594, 3.638901, 11.708835], [5.859704, 1.038392, 10.79817], [3.904345, 2.77974, 9.970378], [5.859049, 4.525933, 9.090991], [5.857877, 1.911323, 8.244543], [-0.005916, 3.711106, 7.354924], [3.900943, 1.05036, 6.356685], [5.853968, 2.774258, 5.795553], [5.867081, 5.353989, 15.441189], [0.09538, 7.162797, 16.711007], [5.871667, 8.942271, 17.5393], [5.871544, 6.231953, 18.240291], [0.037033, 8.037281, 19.219442], [3.935269, 5.399818, 20.030409], [-0.020195, 6.064361, 0.884145], [1.940426, 7.874766, 1.833195], [1.933577, 5.20962, 2.7533], [-0.018919, 6.923589, 3.368573], [-0.011184, 4.352187, 4.572176], [0.079863, 7.146873, 14.172481], [1.954651, 8.915116, 13.558056], [5.861685, 6.215412, 12.643255], [0.021482, 8.013479, 11.663619], [-0.017396, 5.37703, 10.875736], [5.860278, 7.143798, 9.994006], [-0.000821, 8.90333, 9.066635], [-0.009351, 6.269676, 8.284043], [1.945904, 8.075598, 7.358922], [5.855043, 5.417501, 6.371053], [-0.008189, 7.12829, 5.810519], [5.865501, 7.843229, 15.455022]]}, "relaxed_by_dft_angstrom": {"symbols": ["Pd", "Pd", "Pd", "Pd", "Pd", "Pd", "Pd", "Pd", "Pd", "Pd", "Pd", "Pd", "Pd", "Pd", "Pd", "Pd", "Pd", "Pd", "Pd", "Pd", "Pd", "Pd", "Pd", "Pd", "Pd", "Pd", "Pd", "Pd", "Pd", "Pd", "Pd", "Pd", "Pd", "Pd", "Pd", "Pd", "Pd", "Pd", "Pd", "Pd", "Pd", "Pd", "Pd", "Pd", "Pd", "Pd", "Pd", "Pd", "Pd", "Pd", "Pd", "Pd", "Pd", "Pd", "Pd", "Pd", "Pd", "Pd", "Pd", "Pd", "Pd", "Pd", "Pd", "Pd", "Pd", "Pd", "Pd", "Pd", "Pd", "Pd", "Pd", "Pd", "Pd", "Pd", "Pd", "Pd", "Pd", "Pd", "Pd", "Pd", "Pd", "Pd", "Pd", "Pd", "Pd", "Pd", "Pd", "Pd", "Al"], "cell": [[7.8162, 0.0, 0.0], [0.0, 8.738777, 0.0], [-1.921483, 1.092347, 19.982565]], "positions": [[-0.04114, 1.034404, 15.440274], [1.963533, 2.798592, 16.666415], [0.013657, 4.510371, 17.293596], [0.029086, 1.887631, 18.284954], [1.964588, 3.657978, 19.174437], [5.874352, 1.06283, 20.117027], [1.936505, 1.69593, 0.902166], [3.887742, 3.493433, 1.794806], [3.890738, 0.843657, 2.792541], [1.938161, 2.565334, 3.366559], [1.94852, 8.710319, 4.586739], [1.953344, 2.780936, 14.203377], [3.901344, 4.494838, 13.604018], [0.016334, 1.870397, 12.595692], [1.952075, 3.634568, 11.695451], [1.95142, 1.019951, 10.849634], [-0.001864, 2.780081, 9.9723], [1.949751, 4.53758, 9.091154], [1.949163, 1.918056, 8.266773], [3.903507, 3.719124, 7.358136], [-0.00615, 1.049239, 6.337668], [1.947339, 2.772655, 5.807896], [1.95847, 5.439491, 15.442389], [3.83561, 7.159766, 16.712018], [1.962085, 8.928694, 17.3309], [1.962889, 6.202209, 18.314559], [3.893622, 8.040919, 19.220302], [-0.004095, 5.39847, 20.024518], [3.887407, 6.052491, 0.90837], [5.838532, 7.875503, 1.835858], [5.846097, 5.20681, 2.755615], [3.888908, 6.919235, 3.379183], [3.894479, 4.352678, 4.567496], [3.836987, 7.147899, 14.170147], [5.861646, 8.923171, 13.358502], [1.953989, 6.184482, 12.57612], [3.884024, 8.011741, 11.659481], [3.921125, 5.369603, 10.884686], [1.950285, 7.135184, 9.974238], [3.900599, 8.911872, 9.063289], [3.908607, 6.277607, 8.293849], [5.85836, 8.080656, 7.368359], [1.947265, 5.417386, 6.364899], [3.902984, 7.131294, 5.824877], [3.957582, 1.03418, 15.440268], [5.871137, 2.780477, 16.675439], [3.911259, 4.510189, 17.295295], [3.898544, 1.88653, 18.284285], [5.873009, 3.657825, 19.164587], [1.965301, 1.048916, 20.062852], [5.838758, 1.695233, 0.899891], [-0.018303, 3.494137, 1.798588], [-0.017501, 0.847572, 2.823664], [5.840598, 2.566283, 3.360471], [5.843776, 8.710908, 4.588426], [5.861839, 2.769684, 14.197801], [0.007277, 4.494772, 13.603615], [3.889575, 1.870823, 12.595511], [5.86054, 3.632898, 11.707961], [5.859504, 1.032704, 10.797952], [3.903602, 2.780048, 9.972034], [5.858899, 4.535953, 9.090974], [5.858393, 1.92175, 8.248094], [-0.006663, 3.718235, 7.35801], [3.900169, 1.051378, 6.346897], [5.855826, 2.771918, 5.798368], [5.86579, 5.361459, 15.442509], [0.088632, 7.160243, 16.710447], [5.871671, 8.942199, 17.538092], [5.871623, 6.229896, 18.240224], [0.036267, 8.041052, 19.219548], [3.934496, 5.398462, 20.025231], [-0.02051, 6.063021, 0.880172], [1.939227, 7.875433, 1.835501], [1.934578, 5.206538, 2.755094], [-0.018534, 6.919193, 3.366927], [-0.010345, 4.353124, 4.56877], [0.072943, 7.147218, 14.168729], [1.954575, 8.909448, 13.564136], [5.861508, 6.208094, 12.644409], [0.02016, 8.011886, 11.659369], [-0.0172, 5.370042, 10.884453], [5.859861, 7.142588, 9.999127], [-0.000505, 8.912825, 9.062506], [-0.008826, 6.278259, 8.289827], [1.946428, 8.08137, 7.362227], [5.855154, 5.415932, 6.360155], [-0.007904, 7.129763, 5.815359], [5.86676, 7.847063, 15.453023]]}}, {"cell": "clean Σ9(221) tilt boundary", "k_mesh": [4, 4, 2], "energy_eV": -670623.1949823946, "stress_GPa": [[1.4037, -0.0, 0.0], [-0.0, 0.1951, 0.0384], [0.0, 0.0384, -0.5038]], "total_site_moment_bohr_magnetons": 0.0, "start_made_by": "relaxation in the learned potential PET-OMat", "start_angstrom": {"symbols": ["Pd", "Pd", "Pd", "Pd", "Pd", "Pd", "Pd", "Pd", "Pd", "Pd", "Pd", "Pd", "Pd", "Pd", "Pd", "Pd", "Pd", "Pd", "Pd", "Pd", "Pd", "Pd", "Pd", "Pd", "Pd", "Pd", "Pd", "Pd", "Pd", "Pd", "Pd", "Pd", "Pd", "Pd", "Pd", "Pd", "Pd", "Pd", "Pd", "Pd", "Pd", "Pd", "Pd", "Pd", "Pd", "Pd", "Pd", "Pd", "Pd", "Pd", "Pd", "Pd", "Pd", "Pd", "Pd", "Pd", "Pd", "Pd", "Pd", "Pd", "Pd", "Pd", "Pd", "Pd", "Pd", "Pd", "Pd", "Pd", "Pd", "Pd", "Pd", "Pd", "Pd", "Pd", "Pd", "Pd", "Pd", "Pd", "Pd", "Pd", "Pd", "Pd", "Pd", "Pd", "Pd", "Pd", "Pd", "Pd", "Pd", "Pd", "Pd", "Pd", "Pd", "Pd", "Pd", "Pd"], "cell": [[8.290332, -0.0, -0.0], [0.0, 8.290332, -0.0], [-0.0, -0.829033, 21.45435]], "positions": [[0.69527, 4.89909, 16.166344], [2.076992, 0.810396, 17.327598], [0.69527, 3.049759, 17.936848], [2.076992, 5.432188, 18.452861], [0.69527, -0.615009, 19.150473], [2.076992, 1.679706, 19.903802], [0.69527, 4.024888, 20.475578], [2.076992, 6.334565, 21.094363], [0.69527, 1.134048, 0.386601], [2.076992, 3.443725, 1.005386], [0.69527, 5.788907, 1.577162], [2.076992, 8.083622, 2.330491], [0.69527, 2.036425, 3.028103], [2.076992, 4.418855, 3.544117], [0.69527, 6.658217, 4.153366], [2.076992, 2.569524, 5.31462], [2.076992, 7.167087, 15.620691], [0.69527, 1.235042, 15.027738], [2.076992, 3.478372, 14.340976], [0.69527, 5.801239, 13.632337], [2.076992, -0.168265, 13.031997], [0.69527, 2.124905, 12.386437], [2.076992, 4.421318, 11.703993], [0.69527, 6.730437, 11.05559], [2.076992, 0.738176, 10.425375], [0.69527, 3.047296, 9.776971], [2.076992, 5.343708, 9.094527], [0.69527, 7.636878, 8.448967], [2.076992, 1.667375, 7.848627], [0.69527, 3.990242, 7.139988], [2.076992, 6.233572, 6.453226], [0.69527, 0.301526, 5.860273], [3.458714, 4.89909, 16.166344], [4.840436, 0.810396, 17.327598], [3.458714, 3.049759, 17.936848], [4.840436, 5.432188, 18.452861], [3.458714, -0.615009, 19.150473], [4.840436, 1.679706, 19.903802], [3.458714, 4.024888, 20.475578], [4.840436, 6.334565, 21.094363], [3.458714, 1.134048, 0.386601], [4.840436, 3.443725, 1.005386], [3.458714, 5.788907, 1.577162], [4.840436, 8.083622, 2.330491], [3.458714, 2.036425, 3.028103], [4.840436, 4.418855, 3.544117], [3.458714, 6.658217, 4.153366], [4.840436, 2.569524, 5.31462], [4.840436, 7.167087, 15.620691], [3.458714, 1.235042, 15.027738], [4.840436, 3.478372, 14.340976], [3.458714, 5.801239, 13.632337], [4.840436, -0.168265, 13.031997], [3.458714, 2.124905, 12.386437], [4.840436, 4.421318, 11.703993], [3.458714, 6.730437, 11.05559], [4.840436, 0.738176, 10.425375], [3.458714, 3.047296, 9.776971], [4.840436, 5.343708, 9.094527], [3.458714, 7.636878, 8.448967], [4.840436, 1.667375, 7.848627], [3.458714, 3.990242, 7.139988], [4.840436, 6.233572, 6.453226], [3.458714, 0.301526, 5.860273], [6.222158, 4.89909, 16.166344], [7.60388, 0.810396, 17.327598], [6.222158, 3.049759, 17.936848], [7.60388, 5.432188, 18.452861], [6.222158, -0.615009, 19.150473], [7.60388, 1.679706, 19.903802], [6.222158, 4.024888, 20.475578], [7.60388, 6.334565, 21.094363], [6.222158, 1.134048, 0.386601], [7.60388, 3.443725, 1.005386], [6.222158, 5.788907, 1.577162], [7.60388, 8.083622, 2.330491], [6.222158, 2.036425, 3.028103], [7.60388, 4.418855, 3.544117], [6.222158, 6.658217, 4.153366], [7.60388, 2.569524, 5.31462], [7.60388, 7.167087, 15.620691], [6.222158, 1.235042, 15.027738], [7.60388, 3.478372, 14.340976], [6.222158, 5.801239, 13.632337], [7.60388, -0.168265, 13.031997], [6.222158, 2.124905, 12.386437], [7.60388, 4.421318, 11.703993], [6.222158, 6.730437, 11.05559], [7.60388, 0.738176, 10.425375], [6.222158, 3.047296, 9.776971], [7.60388, 5.343708, 9.094527], [6.222158, 7.636878, 8.448967], [7.60388, 1.667375, 7.848627], [6.222158, 3.990242, 7.139988], [7.60388, 6.233572, 6.453226], [6.222158, 0.301526, 5.860273]]}, "relaxed_by_dft_angstrom": {"symbols": ["Pd", "Pd", "Pd", "Pd", "Pd", "Pd", "Pd", "Pd", "Pd", "Pd", "Pd", "Pd", "Pd", "Pd", "Pd", "Pd", "Pd", "Pd", "Pd", "Pd", "Pd", "Pd", "Pd", "Pd", "Pd", "Pd", "Pd", "Pd", "Pd", "Pd", "Pd", "Pd", "Pd", "Pd", "Pd", "Pd", "Pd", "Pd", "Pd", "Pd", "Pd", "Pd", "Pd", "Pd", "Pd", "Pd", "Pd", "Pd", "Pd", "Pd", "Pd", "Pd", "Pd", "Pd", "Pd", "Pd", "Pd", "Pd", "Pd", "Pd", "Pd", "Pd", "Pd", "Pd", "Pd", "Pd", "Pd", "Pd", "Pd", "Pd", "Pd", "Pd", "Pd", "Pd", "Pd", "Pd", "Pd", "Pd", "Pd", "Pd", "Pd", "Pd", "Pd", "Pd", "Pd", "Pd", "Pd", "Pd", "Pd", "Pd", "Pd", "Pd", "Pd", "Pd", "Pd", "Pd"], "cell": [[8.290332, 0.0, 0.0], [0.0, 8.290332, 0.0], [0.0, -0.829033, 21.45435]], "positions": [[0.69527, 4.89909, 16.166344], [2.076992, 0.810396, 17.327598], [0.69527, 3.049759, 17.936848], [2.076992, 5.432188, 18.452861], [0.69527, -0.615009, 19.150473], [2.076992, 1.679706, 19.903802], [0.69527, 4.024888, 20.475578], [2.076992, 6.334565, 21.094363], [0.69527, 1.134048, 0.386601], [2.076992, 3.443725, 1.005386], [0.69527, 5.788907, 1.577162], [2.076992, 8.083622, 2.330491], [0.69527, 2.036425, 3.028103], [2.076992, 4.418855, 3.544117], [0.69527, 6.658217, 4.153366], [2.076992, 2.569524, 5.31462], [2.076992, 7.167087, 15.620691], [0.69527, 1.235042, 15.027738], [2.076992, 3.478372, 14.340976], [0.69527, 5.801239, 13.632337], [2.076992, -0.168265, 13.031997], [0.69527, 2.124905, 12.386437], [2.076992, 4.421318, 11.703993], [0.69527, 6.730437, 11.05559], [2.076992, 0.738176, 10.425375], [0.69527, 3.047296, 9.776971], [2.076992, 5.343708, 9.094527], [0.69527, 7.636878, 8.448967], [2.076992, 1.667375, 7.848627], [0.69527, 3.990242, 7.139988], [2.076992, 6.233572, 6.453226], [0.69527, 0.301526, 5.860273], [3.458714, 4.89909, 16.166344], [4.840436, 0.810396, 17.327598], [3.458714, 3.049759, 17.936848], [4.840436, 5.432188, 18.452861], [3.458714, -0.615009, 19.150473], [4.840436, 1.679706, 19.903802], [3.458714, 4.024888, 20.475578], [4.840436, 6.334565, 21.094363], [3.458714, 1.134048, 0.386601], [4.840436, 3.443725, 1.005386], [3.458714, 5.788907, 1.577162], [4.840436, 8.083622, 2.330491], [3.458714, 2.036425, 3.028103], [4.840436, 4.418855, 3.544117], [3.458714, 6.658217, 4.153366], [4.840436, 2.569524, 5.31462], [4.840436, 7.167087, 15.620691], [3.458714, 1.235042, 15.027738], [4.840436, 3.478372, 14.340976], [3.458714, 5.801239, 13.632337], [4.840436, -0.168265, 13.031997], [3.458714, 2.124905, 12.386437], [4.840436, 4.421318, 11.703993], [3.458714, 6.730437, 11.05559], [4.840436, 0.738176, 10.425375], [3.458714, 3.047296, 9.776971], [4.840436, 5.343708, 9.094527], [3.458714, 7.636878, 8.448967], [4.840436, 1.667375, 7.848627], [3.458714, 3.990242, 7.139988], [4.840436, 6.233572, 6.453226], [3.458714, 0.301526, 5.860273], [6.222158, 4.89909, 16.166344], [7.60388, 0.810396, 17.327598], [6.222158, 3.049759, 17.936848], [7.60388, 5.432188, 18.452861], [6.222158, -0.615009, 19.150473], [7.60388, 1.679706, 19.903802], [6.222158, 4.024888, 20.475578], [7.60388, 6.334565, 21.094363], [6.222158, 1.134048, 0.386601], [7.60388, 3.443725, 1.005386], [6.222158, 5.788907, 1.577162], [7.60388, 8.083622, 2.330491], [6.222158, 2.036425, 3.028103], [7.60388, 4.418855, 3.544117], [6.222158, 6.658217, 4.153366], [7.60388, 2.569524, 5.31462], [7.60388, 7.167087, 15.620691], [6.222158, 1.235042, 15.027738], [7.60388, 3.478372, 14.340976], [6.222158, 5.801239, 13.632337], [7.60388, -0.168265, 13.031997], [6.222158, 2.124905, 12.386437], [7.60388, 4.421318, 11.703993], [6.222158, 6.730437, 11.05559], [7.60388, 0.738176, 10.425375], [6.222158, 3.047296, 9.776971], [7.60388, 5.343708, 9.094527], [6.222158, 7.636878, 8.448967], [7.60388, 1.667375, 7.848627], [6.222158, 3.990242, 7.139988], [7.60388, 6.233572, 6.453226], [6.222158, 0.301526, 5.860273]]}}, {"cell": "Σ9(221) tilt boundary with one Al", "site": "in place of one Pd, 0.1 Å from site 1, with like sites only 2.76 Å apart, 10 neighbours at 2.43–2.77 Å and the next at 3.81", "energy_from_the_grain_eV": -0.242, "k_mesh": [4, 4, 2], "energy_eV": -664180.9700910079, "stress_GPa": [[1.5257, -0.0, 0.0], [-0.0, 0.599, -0.0225], [0.0, -0.0225, 0.2086]], "total_site_moment_bohr_magnetons": 0.0, "start_made_by": "relaxation in the learned potential PET-OMat", "start_angstrom": {"symbols": ["Al", "Pd", "Pd", "Pd", "Pd", "Pd", "Pd", "Pd", "Pd", "Pd", "Pd", "Pd", "Pd", "Pd", "Pd", "Pd", "Pd", "Pd", "Pd", "Pd", "Pd", "Pd", "Pd", "Pd", "Pd", "Pd", "Pd", "Pd", "Pd", "Pd", "Pd", "Pd", "Pd", "Pd", "Pd", "Pd", "Pd", "Pd", "Pd", "Pd", "Pd", "Pd", "Pd", "Pd", "Pd", "Pd", "Pd", "Pd", "Pd", "Pd", "Pd", "Pd", "Pd", "Pd", "Pd", "Pd", "Pd", "Pd", "Pd", "Pd", "Pd", "Pd", "Pd", "Pd", "Pd", "Pd", "Pd", "Pd", "Pd", "Pd", "Pd", "Pd", "Pd", "Pd", "Pd", "Pd", "Pd", "Pd", "Pd", "Pd", "Pd", "Pd", "Pd", "Pd", "Pd", "Pd", "Pd", "Pd", "Pd", "Pd", "Pd", "Pd", "Pd", "Pd", "Pd", "Pd"], "cell": [[8.290332, 0.0, 0.0], [0.0, 8.290332, 0.0], [0.0, -0.829033, 21.45435]], "positions": [[0.696214, 4.971709, 16.143144], [2.086502, 0.836988, 17.338099], [0.696214, 3.124709, 17.742281], [2.065276, 5.48393, 18.350902], [0.696214, -0.587846, 19.147279], [2.064945, 1.716161, 19.892355], [0.696214, 4.055526, 20.382952], [2.074743, 6.346404, 21.072504], [0.696214, 1.14756, 0.376324], [2.074891, 3.470298, 0.981566], [0.696214, 5.802671, 1.55068], [2.075657, 8.095814, 2.327744], [0.696214, 2.055627, 3.01394], [2.077203, 4.428887, 3.53126], [0.696214, 6.66521, 4.151581], [2.074524, 2.577897, 5.315789], [2.065703, 7.105251, 15.715616], [0.696214, 1.174002, 15.053481], [2.046826, 3.46141, 14.425513], [0.696214, 5.768198, 13.714678], [2.077239, -0.201557, 13.070775], [0.696214, 2.103395, 12.433623], [2.075638, 4.406276, 11.747794], [0.696214, 6.714059, 11.086836], [2.074921, 0.724639, 10.445557], [0.696214, 3.038879, 9.811478], [2.076381, 5.336721, 9.116611], [0.696214, 7.631808, 8.462446], [2.076113, 1.667601, 7.861561], [0.696214, 3.988759, 7.158451], [2.076752, 6.234345, 6.46147], [0.696214, 0.303067, 5.870797], [3.45264, 4.852733, 16.152574], [4.84138, 0.828829, 17.331749], [3.463326, 3.062268, 17.963498], [4.84138, 5.464981, 18.428124], [3.458859, -0.590346, 19.1564], [4.84138, 1.704306, 19.92098], [3.458327, 4.062929, 20.463286], [4.84138, 6.360659, 21.094048], [3.45571, 1.151799, 0.389603], [4.84138, 3.466041, 1.010139], [3.459761, 5.810076, 1.572843], [4.84138, 8.101142, 2.335678], [3.457372, 2.053739, 3.025997], [4.84138, 4.433725, 3.54794], [3.456843, 6.670061, 4.156342], [4.84138, 2.574781, 5.31637], [4.84138, 7.145238, 15.654314], [3.462944, 1.218053, 15.029506], [4.84138, 3.469378, 14.326234], [3.460254, 5.793225, 13.652117], [4.84138, -0.178088, 13.042981], [3.455553, 2.109587, 12.395088], [4.84138, 4.414798, 11.708989], [3.458376, 6.72132, 11.069426], [4.84138, 0.726571, 10.426112], [3.457491, 3.040479, 9.791487], [4.84138, 5.339848, 9.1023], [3.458029, 7.632652, 8.457018], [4.84138, 1.668337, 7.854394], [3.458253, 3.99046, 7.149235], [4.84138, 6.234791, 6.45637], [3.458448, 0.3073, 5.869651], [6.23012, 4.852733, 16.152574], [7.596258, 0.836988, 17.338099], [6.219434, 3.062268, 17.963498], [7.617484, 5.48393, 18.350902], [6.223901, -0.590346, 19.1564], [7.617815, 1.716161, 19.892355], [6.224433, 4.062929, 20.463286], [7.608017, 6.346404, 21.072504], [6.22705, 1.151799, 0.389603], [7.607869, 3.470298, 0.981566], [6.222999, 5.810076, 1.572843], [7.607103, 8.095814, 2.327744], [6.225388, 2.053739, 3.025997], [7.605557, 4.428887, 3.53126], [6.225917, 6.670061, 4.156342], [7.608236, 2.577897, 5.315789], [7.617057, 7.105251, 15.715616], [6.219816, 1.218053, 15.029506], [7.635934, 3.46141, 14.425513], [6.222506, 5.793225, 13.652117], [7.60552, -0.201557, 13.070775], [6.227207, 2.109587, 12.395088], [7.607121, 4.406276, 11.747794], [6.224383, 6.72132, 11.069426], [7.607839, 0.724639, 10.445557], [6.225269, 3.040479, 9.791487], [7.606379, 5.336721, 9.116611], [6.224731, 7.632652, 8.457018], [7.606647, 1.667601, 7.861561], [6.224507, 3.99046, 7.149235], [7.606008, 6.234345, 6.46147], [6.224312, 0.3073, 5.869651]]}, "relaxed_by_dft_angstrom": {"symbols": ["Al", "Pd", "Pd", "Pd", "Pd", "Pd", "Pd", "Pd", "Pd", "Pd", "Pd", "Pd", "Pd", "Pd", "Pd", "Pd", "Pd", "Pd", "Pd", "Pd", "Pd", "Pd", "Pd", "Pd", "Pd", "Pd", "Pd", "Pd", "Pd", "Pd", "Pd", "Pd", "Pd", "Pd", "Pd", "Pd", "Pd", "Pd", "Pd", "Pd", "Pd", "Pd", "Pd", "Pd", "Pd", "Pd", "Pd", "Pd", "Pd", "Pd", "Pd", "Pd", "Pd", "Pd", "Pd", "Pd", "Pd", "Pd", "Pd", "Pd", "Pd", "Pd", "Pd", "Pd", "Pd", "Pd", "Pd", "Pd", "Pd", "Pd", "Pd", "Pd", "Pd", "Pd", "Pd", "Pd", "Pd", "Pd", "Pd", "Pd", "Pd", "Pd", "Pd", "Pd", "Pd", "Pd", "Pd", "Pd", "Pd", "Pd", "Pd", "Pd", "Pd", "Pd", "Pd", "Pd"], "cell": [[8.290332, 0.0, 0.0], [0.0, 8.290332, 0.0], [0.0, -0.829033, 21.45435]], "positions": [[0.696214, 4.988395, 16.141207], [2.088351, 0.817744, 17.344437], [0.696214, 3.118136, 17.700145], [2.063116, 5.472874, 18.34599], [0.696214, -0.599991, 19.150417], [2.063165, 1.715649, 19.889867], [0.696214, 4.04912, 20.370777], [2.074496, 6.340828, 21.075682], [0.696214, 1.147873, 0.36898], [2.074019, 3.471087, 0.983171], [0.696214, 5.802598, 1.545504], [2.076309, 8.103943, 2.320137], [0.696214, 2.064398, 3.018451], [2.076772, 4.438256, 3.534739], [0.696214, 6.683456, 4.143602], [2.074459, 2.581567, 5.319406], [2.067774, 7.105372, 15.699811], [0.696214, 1.166066, 15.063525], [2.045553, 3.462181, 14.446899], [0.696214, 5.76, 13.714879], [2.076132, -0.201728, 13.068588], [0.696214, 2.108331, 12.451016], [2.0745, 4.403056, 11.756815], [0.696214, 6.706958, 11.081024], [2.075041, 0.726216, 10.460303], [0.696214, 3.036272, 9.816608], [2.076, 5.331354, 9.113865], [0.696214, 7.628176, 8.467492], [2.075238, 1.663709, 7.870249], [0.696214, 3.986017, 7.164064], [2.076028, 6.234183, 6.452331], [0.696214, 0.30731, 5.879905], [3.459148, 4.868496, 16.153206], [4.84138, 0.806528, 17.33847], [3.462293, 3.052624, 17.950037], [4.84138, 5.451445, 18.435557], [3.45842, -0.600271, 19.164529], [4.84138, 1.705242, 19.919454], [3.454907, 4.058375, 20.456814], [4.84138, 6.356996, 21.10003], [3.457734, 1.15562, 0.387058], [4.84138, 3.47185, 1.012843], [3.459147, 5.810814, 1.570349], [4.84138, 8.108996, 2.334068], [3.45758, 2.062901, 3.031338], [4.84138, 4.443747, 3.551834], [3.456403, 6.68737, 4.149646], [4.84138, 2.578552, 5.319388], [4.84138, 7.15361, 15.626596], [3.464515, 1.223548, 15.034819], [4.84138, 3.47994, 14.325952], [3.460638, 5.793954, 13.641993], [4.84138, -0.176656, 13.031762], [3.454468, 2.116467, 12.405725], [4.84138, 4.41558, 11.708444], [3.457684, 6.714766, 11.059031], [4.84138, 0.728982, 10.435032], [3.456677, 3.038185, 9.791643], [4.84138, 5.334774, 9.09442], [3.457533, 7.628676, 8.459439], [4.84138, 1.66514, 7.861062], [3.457729, 3.988939, 7.152415], [4.84138, 6.234366, 6.446329], [3.458707, 0.310877, 5.877784], [6.223612, 4.868496, 16.153206], [7.594409, 0.817744, 17.344437], [6.220467, 3.052624, 17.950037], [7.619644, 5.472874, 18.34599], [6.22434, -0.600271, 19.164529], [7.619595, 1.715649, 19.889867], [6.227853, 4.058375, 20.456814], [7.608264, 6.340828, 21.075682], [6.225026, 1.15562, 0.387058], [7.608741, 3.471087, 0.983171], [6.223613, 5.810814, 1.570349], [7.606451, 8.103943, 2.320137], [6.22518, 2.062901, 3.031338], [7.605987, 4.438256, 3.534739], [6.226357, 6.68737, 4.149646], [7.608301, 2.581567, 5.319406], [7.614986, 7.105372, 15.699811], [6.218244, 1.223548, 15.034819], [7.637207, 3.462181, 14.446899], [6.222122, 5.793954, 13.641993], [7.606628, -0.201728, 13.068588], [6.228292, 2.116467, 12.405725], [7.60826, 4.403056, 11.756815], [6.225076, 6.714766, 11.059031], [7.607719, 0.726216, 10.460303], [6.226083, 3.038185, 9.791643], [7.60676, 5.331354, 9.113865], [6.225227, 7.628676, 8.459439], [7.607522, 1.663709, 7.870249], [6.225031, 3.988939, 7.152415], [7.606732, 6.234183, 6.452331], [6.224053, 0.310877, 5.877784]]}}, {"cell": "Σ9(221) tilt boundary with one Al", "site": "in place of one Pd, 0.0 Å from site 8, with like sites only 2.76 Å apart, 12 neighbours at 2.61–2.78 Å and the next at 3.89", "energy_from_the_grain_eV": -0.019, "k_mesh": [4, 4, 2], "energy_eV": -664180.7569850965, "stress_GPa": [[1.5786, -0.0, 0.0], [-0.0, 0.402, 0.0835], [0.0, 0.0835, -0.3181]], "total_site_moment_bohr_magnetons": 0.0, "start_made_by": "relaxation in the learned potential PET-OMat", "start_angstrom": {"symbols": ["Pd", "Pd", "Pd", "Pd", "Pd", "Pd", "Al", "Pd", "Pd", "Pd", "Pd", "Pd", "Pd", "Pd", "Pd", "Pd", "Pd", "Pd", "Pd", "Pd", "Pd", "Pd", "Pd", "Pd", "Pd", "Pd", "Pd", "Pd", "Pd", "Pd", "Pd", "Pd", "Pd", "Pd", "Pd", "Pd", "Pd", "Pd", "Pd", "Pd", "Pd", "Pd", "Pd", "Pd", "Pd", "Pd", "Pd", "Pd", "Pd", "Pd", "Pd", "Pd", "Pd", "Pd", "Pd", "Pd", "Pd", "Pd", "Pd", "Pd", "Pd", "Pd", "Pd", "Pd", "Pd", "Pd", "Pd", "Pd", "Pd", "Pd", "Pd", "Pd", "Pd", "Pd", "Pd", "Pd", "Pd", "Pd", "Pd", "Pd", "Pd", "Pd", "Pd", "Pd", "Pd", "Pd", "Pd", "Pd", "Pd", "Pd", "Pd", "Pd", "Pd", "Pd", "Pd", "Pd"], "cell": [[8.290332, 0.0, 0.0], [0.0, 8.290332, 0.0], [0.0, -0.829033, 21.45435]], "positions": [[0.696214, 4.894373, 16.180274], [2.074918, 0.839777, 17.338284], [0.696214, 3.101877, 18.034395], [2.067292, 5.440472, 18.48009], [0.696214, -0.596466, 19.150707], [2.064629, 1.699828, 19.921291], [0.696214, 4.034652, 20.462649], [2.061323, 6.302789, 21.080315], [0.696214, 1.114121, 0.386924], [2.061992, 3.458113, 0.982311], [0.696214, 5.76851, 1.531827], [2.077021, 8.065376, 2.326094], [0.696214, 2.024213, 3.015642], [2.078013, 4.415465, 3.52583], [0.696214, 6.644611, 4.159538], [2.074658, 2.574589, 5.309396], [2.07512, 7.1751, 15.639319], [0.696214, 1.234697, 15.029574], [2.078054, 3.482362, 14.348942], [0.696214, 5.80687, 13.644423], [2.078421, -0.165038, 13.039256], [0.696214, 2.129836, 12.391781], [2.0775, 4.427, 11.711026], [0.696214, 6.735938, 11.062294], [2.07795, 0.74463, 10.430263], [0.696214, 3.052553, 9.780088], [2.077857, 5.348973, 9.099996], [0.696214, 7.64539, 8.45535], [2.07767, 1.673978, 7.848045], [0.696214, 3.996466, 7.139662], [2.076955, 6.243218, 6.463682], [0.696214, 0.303771, 5.856764], [3.458007, 4.907994, 16.17494], [4.84138, 0.815764, 17.335099], [3.461261, 3.056662, 17.938597], [4.84138, 5.424668, 18.468769], [3.463201, -0.608873, 19.162612], [4.84138, 1.697501, 19.911446], [3.410312, 4.024296, 20.476842], [4.84138, 6.324692, 21.100679], [3.46152, 1.138484, 0.39221], [4.84138, 3.460092, 1.006944], [3.46278, 5.79207, 1.583478], [4.84138, 8.081856, 2.340686], [3.459453, 2.029372, 3.028146], [4.84138, 4.416553, 3.547703], [3.457824, 6.652816, 4.164684], [4.84138, 2.571739, 5.317387], [4.84138, 7.172973, 15.627578], [3.458782, 1.23905, 15.035219], [4.84138, 3.481831, 14.346527], [3.459145, 5.806578, 13.641825], [4.84138, -0.163432, 13.038799], [3.459086, 2.129556, 12.39206], [4.84138, 4.426443, 11.710447], [3.459477, 6.735803, 11.062737], [4.84138, 0.743889, 10.431513], [3.459244, 3.052813, 9.780966], [4.84138, 5.348417, 9.100348], [3.459704, 7.644134, 8.455649], [4.84138, 1.673235, 7.852407], [3.458708, 3.995654, 7.140235], [4.84138, 6.24093, 6.463459], [3.459162, 0.306432, 5.862346], [6.224753, 4.907994, 16.17494], [7.607843, 0.839777, 17.338284], [6.221499, 3.056662, 17.938597], [7.615469, 5.440472, 18.48009], [6.21956, -0.608873, 19.162612], [7.618132, 1.699828, 19.921291], [6.272449, 4.024296, 20.476842], [7.621438, 6.302789, 21.080315], [6.22124, 1.138484, 0.39221], [7.620769, 3.458113, 0.982311], [6.219981, 5.79207, 1.583478], [7.605739, 8.065376, 2.326094], [6.223308, 2.029372, 3.028146], [7.604747, 4.415465, 3.52583], [6.224937, 6.652816, 4.164684], [7.608103, 2.574589, 5.309396], [7.60764, 7.1751, 15.639319], [6.223978, 1.23905, 15.035219], [7.604706, 3.482362, 14.348942], [6.223615, 5.806578, 13.641825], [7.604339, -0.165038, 13.039256], [6.223674, 2.129556, 12.39206], [7.605261, 4.427, 11.711026], [6.223284, 6.735803, 11.062737], [7.60481, 0.74463, 10.430263], [6.223517, 3.052813, 9.780966], [7.604903, 5.348973, 9.099996], [6.223057, 7.644134, 8.455649], [7.60509, 1.673978, 7.848045], [6.224052, 3.995654, 7.140235], [7.605805, 6.243218, 6.463682], [6.223598, 0.306432, 5.862346]]}, "relaxed_by_dft_angstrom": {"symbols": ["Pd", "Pd", "Pd", "Pd", "Pd", "Pd", "Al", "Pd", "Pd", "Pd", "Pd", "Pd", "Pd", "Pd", "Pd", "Pd", "Pd", "Pd", "Pd", "Pd", "Pd", "Pd", "Pd", "Pd", "Pd", "Pd", "Pd", "Pd", "Pd", "Pd", "Pd", "Pd", "Pd", "Pd", "Pd", "Pd", "Pd", "Pd", "Pd", "Pd", "Pd", "Pd", "Pd", "Pd", "Pd", "Pd", "Pd", "Pd", "Pd", "Pd", "Pd", "Pd", "Pd", "Pd", "Pd", "Pd", "Pd", "Pd", "Pd", "Pd", "Pd", "Pd", "Pd", "Pd", "Pd", "Pd", "Pd", "Pd", "Pd", "Pd", "Pd", "Pd", "Pd", "Pd", "Pd", "Pd", "Pd", "Pd", "Pd", "Pd", "Pd", "Pd", "Pd", "Pd", "Pd", "Pd", "Pd", "Pd", "Pd", "Pd", "Pd", "Pd", "Pd", "Pd", "Pd", "Pd"], "cell": [[8.290332, 0.0, 0.0], [0.0, 8.290332, 0.0], [0.0, -0.829033, 21.45435]], "positions": [[0.696214, 4.899084, 16.181349], [2.073445, 0.824967, 17.344404], [0.696214, 3.091792, 18.025536], [2.068753, 5.423847, 18.484737], [0.696214, -0.602197, 19.160173], [2.063696, 1.704716, 19.923365], [0.696214, 4.028647, 20.464596], [2.060129, 6.2966, 21.085715], [0.696214, 1.118908, 0.38223], [2.062365, 3.463667, 0.984035], [0.696214, 5.76063, 1.527447], [2.075757, 8.071025, 2.315818], [0.696214, 2.03573, 3.014467], [2.080945, 4.426733, 3.530138], [0.696214, 6.661741, 4.153171], [2.074125, 2.576337, 5.308716], [2.075216, 7.17351, 15.632669], [0.696214, 1.232586, 15.037258], [2.077719, 3.482177, 14.353051], [0.696214, 5.807397, 13.641194], [2.078836, -0.164485, 13.036251], [0.696214, 2.132848, 12.400058], [2.077111, 4.426211, 11.714093], [0.696214, 6.731103, 11.053224], [2.077846, 0.74855, 10.441067], [0.696214, 3.052692, 9.778906], [2.077913, 5.345027, 9.092764], [0.696214, 7.644255, 8.458929], [2.077125, 1.673196, 7.853882], [0.696214, 3.995509, 7.138878], [2.077046, 6.244024, 6.455212], [0.696214, 0.307265, 5.865973], [3.454996, 4.91085, 16.175554], [4.84138, 0.785641, 17.339764], [3.468917, 3.041164, 17.926456], [4.84138, 5.408141, 18.468657], [3.460126, -0.61961, 19.169968], [4.84138, 1.694973, 19.906936], [3.411977, 4.020429, 20.471762], [4.84138, 6.320309, 21.106866], [3.460888, 1.144607, 0.386221], [4.84138, 3.469384, 1.006357], [3.463038, 5.794184, 1.58431], [4.84138, 8.088271, 2.331794], [3.460874, 2.039181, 3.02836], [4.84138, 4.430686, 3.553233], [3.457843, 6.677043, 4.160559], [4.84138, 2.573781, 5.31575], [4.84138, 7.167237, 15.611134], [3.460341, 1.237279, 15.043502], [4.84138, 3.484464, 14.350596], [3.457979, 5.807221, 13.635503], [4.84138, -0.162398, 13.031795], [3.458869, 2.133282, 12.40031], [4.84138, 4.425415, 11.713181], [3.459176, 6.730819, 11.052349], [4.84138, 0.748564, 10.440953], [3.45914, 3.052968, 9.779208], [4.84138, 5.345131, 9.093268], [3.459394, 7.643138, 8.460198], [4.84138, 1.673183, 7.858448], [3.459211, 3.99474, 7.138954], [4.84138, 6.243732, 6.455701], [3.459102, 0.313104, 5.874487], [6.227765, 4.91085, 16.175554], [7.609315, 0.824967, 17.344404], [6.213843, 3.041164, 17.926456], [7.614007, 5.423847, 18.484737], [6.222635, -0.61961, 19.169968], [7.619065, 1.704716, 19.923365], [6.270783, 4.020429, 20.471762], [7.622631, 6.2966, 21.085715], [6.221873, 1.144607, 0.386221], [7.620395, 3.463667, 0.984035], [6.219722, 5.794184, 1.58431], [7.607003, 8.071025, 2.315818], [6.221887, 2.039181, 3.02836], [7.601815, 4.426733, 3.530138], [6.224918, 6.677043, 4.160559], [7.608635, 2.576337, 5.308716], [7.607545, 7.17351, 15.632669], [6.222419, 1.237279, 15.043502], [7.605041, 3.482177, 14.353051], [6.224782, 5.807221, 13.635503], [7.603924, -0.164485, 13.036251], [6.223891, 2.133282, 12.40031], [7.605649, 4.426211, 11.714093], [6.223585, 6.730819, 11.052349], [7.604914, 0.74855, 10.441067], [6.22362, 3.052968, 9.779208], [7.604847, 5.345027, 9.092764], [6.223366, 7.643138, 8.460198], [7.605636, 1.673196, 7.853882], [6.223549, 3.99474, 7.138954], [7.605714, 6.244024, 6.455212], [6.223658, 0.313104, 5.874487]]}}, {"cell": "Σ9(221) tilt boundary with one Al", "site": "in place of one Pd, 0.1 Å from site 2, with like sites only 2.76 Å apart, 10 neighbours at 2.45–2.83 Å and the next at 3.57", "energy_from_the_grain_eV": -0.003, "k_mesh": [4, 4, 2], "energy_eV": -664180.7409671718, "stress_GPa": [[1.5459, -0.0, 0.0], [-0.0, 0.6691, -0.1576], [0.0, -0.1576, -0.3527]], "total_site_moment_bohr_magnetons": 0.0, "start_made_by": "relaxation in the learned potential PET-OMat", "start_angstrom": {"symbols": ["Pd", "Pd", "Pd", "Pd", "Pd", "Pd", "Pd", "Pd", "Pd", "Pd", "Pd", "Pd", "Pd", "Pd", "Pd", "Pd", "Pd", "Pd", "Pd", "Pd", "Pd", "Pd", "Pd", "Pd", "Pd", "Pd", "Pd", "Pd", "Pd", "Pd", "Pd", "Pd", "Pd", "Pd", "Pd", "Pd", "Pd", "Pd", "Pd", "Pd", "Pd", "Pd", "Pd", "Pd", "Pd", "Pd", "Pd", "Pd", "Pd", "Pd", "Pd", "Pd", "Pd", "Pd", "Pd", "Pd", "Pd", "Pd", "Pd", "Pd", "Pd", "Pd", "Pd", "Pd", "Pd", "Pd", "Pd", "Pd", "Pd", "Pd", "Pd", "Pd", "Pd", "Pd", "Pd", "Pd", "Pd", "Al", "Pd", "Pd", "Pd", "Pd", "Pd", "Pd", "Pd", "Pd", "Pd", "Pd", "Pd", "Pd", "Pd", "Pd", "Pd", "Pd", "Pd", "Pd"], "cell": [[8.290332, 0.0, 0.0], [0.0, 8.290332, 0.0], [0.0, -0.829033, 21.45435]], "positions": [[0.693664, 4.898184, 16.177136], [2.075019, 0.798672, 17.335814], [0.69441, 3.036499, 17.947602], [2.07678, 5.415394, 18.463092], [0.694849, -0.632145, 19.163189], [2.078435, 1.651916, 19.911072], [0.693634, 3.996226, 20.495026], [2.080341, 6.312058, 21.099669], [0.695708, 1.108299, 0.418258], [2.080223, 3.403723, 1.004239], [0.685052, 5.75932, 1.589881], [2.080539, 8.034737, 2.358337], [0.691841, 2.01224, 3.071459], [2.026837, 4.367534, 3.518072], [0.674926, 6.552022, 4.176981], [2.0873, 2.609101, 5.353264], [2.077497, 7.167477, 15.623903], [0.695405, 1.245771, 15.035919], [2.076943, 3.489009, 14.342232], [0.696134, 5.813581, 13.636133], [2.077483, -0.148846, 13.040935], [0.695403, 2.143871, 12.383067], [2.076591, 4.44174, 11.705733], [0.69545, 6.76363, 11.061988], [2.07749, 0.765302, 10.425929], [0.693611, 3.071915, 9.766034], [2.077172, 5.38798, 9.113804], [0.69501, 7.692006, 8.433801], [2.07967, 1.686743, 7.841562], [0.700739, 4.04442, 7.156454], [2.07585, 6.28929, 6.473737], [0.672739, 0.359644, 5.770604], [3.459658, 4.898179, 16.174192], [4.844297, 0.798672, 17.335814], [3.459658, 3.035801, 17.938176], [4.842536, 5.415394, 18.463092], [3.459658, -0.632695, 19.148153], [4.840881, 1.651916, 19.911072], [3.459658, 3.998578, 20.475083], [4.838975, 6.312058, 21.099669], [3.459658, 1.09692, 0.402921], [4.839093, 3.403723, 1.004239], [3.459658, 5.744382, 1.577662], [4.838777, 8.034737, 2.358337], [3.459658, 2.00098, 3.059575], [4.892479, 4.367534, 3.518072], [3.459658, 6.569125, 4.167571], [4.832016, 2.609101, 5.353264], [4.841819, 7.167477, 15.623903], [3.459658, 1.246332, 15.039891], [4.842373, 3.489009, 14.342232], [3.459658, 5.813062, 13.63888], [4.841833, -0.148846, 13.040935], [3.459658, 2.142639, 12.389942], [4.842725, 4.44174, 11.705733], [3.459658, 6.760538, 11.070656], [4.841826, 0.765302, 10.425929], [3.459658, 3.073477, 9.779042], [4.842144, 5.38798, 9.113804], [3.459658, 7.675024, 8.451202], [4.839646, 1.686743, 7.841562], [3.459658, 4.038966, 7.165736], [4.843466, 6.28929, 6.473737], [3.459658, 0.313686, 5.810868], [6.225652, 4.898184, 16.177136], [7.604824, 0.794206, 17.336615], [6.224906, 3.036499, 17.947602], [7.604824, 5.410451, 18.475056], [6.224467, -0.632145, 19.163189], [7.604824, 1.655182, 19.922129], [6.225682, 3.996226, 20.495026], [7.604824, 6.321086, 21.11482], [6.223608, 1.108299, 0.418258], [7.604824, 3.420014, 1.081268], [6.234264, 5.75932, 1.589881], [7.604824, 8.056216, 2.37986], [6.227475, 2.01224, 3.071459], [7.604824, 4.444082, 3.429038], [6.24439, 6.552022, 4.176981], [7.604824, 2.786484, 5.242432], [7.604824, 7.170094, 15.616909], [6.223911, 1.245771, 15.035919], [7.604824, 3.489815, 14.339412], [6.223182, 5.813581, 13.636133], [7.604824, -0.147728, 13.033624], [6.223913, 2.143871, 12.383067], [7.604824, 4.443625, 11.701231], [6.223866, 6.76363, 11.061988], [7.604824, 0.768399, 10.413128], [6.225705, 3.071915, 9.766034], [7.604824, 5.389435, 9.107764], [6.224306, 7.692006, 8.433801], [7.604824, 1.71349, 7.792413], [6.218577, 4.04442, 7.156454], [7.604824, 6.30301, 6.489947], [6.246577, 0.359644, 5.770604]]}, "relaxed_by_dft_angstrom": {"symbols": ["Pd", "Pd", "Pd", "Pd", "Pd", "Pd", "Pd", "Pd", "Pd", "Pd", "Pd", "Pd", "Pd", "Pd", "Pd", "Pd", "Pd", "Pd", "Pd", "Pd", "Pd", "Pd", "Pd", "Pd", "Pd", "Pd", "Pd", "Pd", "Pd", "Pd", "Pd", "Pd", "Pd", "Pd", "Pd", "Pd", "Pd", "Pd", "Pd", "Pd", "Pd", "Pd", "Pd", "Pd", "Pd", "Pd", "Pd", "Pd", "Pd", "Pd", "Pd", "Pd", "Pd", "Pd", "Pd", "Pd", "Pd", "Pd", "Pd", "Pd", "Pd", "Pd", "Pd", "Pd", "Pd", "Pd", "Pd", "Pd", "Pd", "Pd", "Pd", "Pd", "Pd", "Pd", "Pd", "Pd", "Pd", "Al", "Pd", "Pd", "Pd", "Pd", "Pd", "Pd", "Pd", "Pd", "Pd", "Pd", "Pd", "Pd", "Pd", "Pd", "Pd", "Pd", "Pd", "Pd"], "cell": [[8.290332, 0.0, 0.0], [0.0, 8.290332, 0.0], [0.0, -0.829033, 21.45435]], "positions": [[0.692563, 4.905401, 16.180662], [2.075236, 0.779414, 17.339029], [0.695519, 3.025002, 17.938783], [2.077149, 5.402602, 18.464593], [0.694149, -0.641818, 19.165908], [2.078152, 1.64943, 19.911501], [0.692219, 3.988058, 20.495448], [2.079907, 6.305943, 21.09952], [0.694776, 1.110584, 0.410926], [2.081842, 3.400838, 1.009989], [0.684718, 5.754523, 1.588975], [2.079904, 8.037796, 2.344991], [0.693525, 2.015035, 3.075231], [2.024994, 4.374279, 3.522402], [0.676674, 6.572503, 4.170186], [2.08772, 2.607292, 5.354334], [2.077759, 7.16687, 15.609186], [0.695356, 1.24528, 15.042629], [2.076635, 3.492058, 14.348402], [0.6961, 5.814691, 13.630114], [2.077235, -0.146935, 13.034871], [0.695236, 2.149545, 12.391892], [2.076445, 4.44225, 11.70965], [0.695, 6.760606, 11.049457], [2.078256, 0.77024, 10.436023], [0.694166, 3.073946, 9.766301], [2.07779, 5.384509, 9.108467], [0.694563, 7.693879, 8.436809], [2.079203, 1.687465, 7.84715], [0.701863, 4.04652, 7.154892], [2.077821, 6.288453, 6.469877], [0.670145, 0.366733, 5.782576], [3.459658, 4.903399, 16.176918], [4.84408, 0.779414, 17.339029], [3.459658, 3.024749, 17.930709], [4.842167, 5.402602, 18.464593], [3.459658, -0.64151, 19.148717], [4.841164, 1.64943, 19.911501], [3.459658, 3.990375, 20.473787], [4.839409, 6.305943, 21.09952], [3.459658, 1.097752, 0.395234], [4.837474, 3.400838, 1.009989], [3.459658, 5.740896, 1.574955], [4.839412, 8.037796, 2.344991], [3.459658, 2.003543, 3.063332], [4.894322, 4.374279, 3.522402], [3.459658, 6.590764, 4.160584], [4.831596, 2.607292, 5.354334], [4.841557, 7.16687, 15.609186], [3.459658, 1.247421, 15.046954], [4.842681, 3.492058, 14.348402], [3.459658, 5.813554, 13.633741], [4.842081, -0.146935, 13.034871], [3.459658, 2.14714, 12.399135], [4.842871, 4.44225, 11.70965], [3.459658, 6.756723, 11.06235], [4.84106, 0.77024, 10.436023], [3.459658, 3.074466, 9.779206], [4.841526, 5.384509, 9.108467], [3.459658, 7.673994, 8.457763], [4.840113, 1.687465, 7.84715], [3.459658, 4.034106, 7.165346], [4.841495, 6.288453, 6.469877], [3.459658, 0.315483, 5.827101], [6.226753, 4.905401, 16.180662], [7.604824, 0.775855, 17.340483], [6.223797, 3.025002, 17.938783], [7.604824, 5.393911, 18.480855], [6.225167, -0.641818, 19.165908], [7.604824, 1.654825, 19.921739], [6.227097, 3.988058, 20.495448], [7.604824, 6.31706, 21.121718], [6.22454, 1.110584, 0.410926], [7.604824, 3.41633, 1.090367], [6.234598, 5.754523, 1.588975], [7.604824, 8.065395, 2.371608], [6.225791, 2.015035, 3.075231], [7.604824, 4.461725, 3.42497], [6.242642, 6.572503, 4.170186], [7.604824, 2.807371, 5.238341], [7.604824, 7.170196, 15.603053], [6.22396, 1.24528, 15.042629], [7.604824, 3.492329, 14.345655], [6.223216, 5.814691, 13.630114], [7.604824, -0.146272, 13.028275], [6.22408, 2.149545, 12.391892], [7.604824, 4.444621, 11.704564], [6.224316, 6.760606, 11.049457], [7.604824, 0.774808, 10.423387], [6.22515, 3.073946, 9.766301], [7.604824, 5.387716, 9.099363], [6.224753, 7.693879, 8.436809], [7.604824, 1.722908, 7.80114], [6.217453, 4.04652, 7.154892], [7.604824, 6.309861, 6.482152], [6.249171, 0.366733, 5.782576]]}}, {"cell": "Σ9(221) tilt boundary with one Al", "site": "interstitial, with like sites only 2.75 Å apart, 8 neighbours at 2.31–2.53 Å and the next at 3.44", "energy_from_the_grain_eV": 0.056, "k_mesh": [4, 4, 2], "energy_eV": -671166.3155393098, "stress_GPa": [[0.177, -0.0, -0.0], [-0.0, -1.102, 0.1455], [-0.0, 0.1455, -2.6053]], "total_site_moment_bohr_magnetons": 0.0, "start_made_by": "relaxation in the learned potential PET-OMat", "start_angstrom": {"symbols": ["Pd", "Pd", "Pd", "Pd", "Pd", "Pd", "Pd", "Pd", "Pd", "Pd", "Pd", "Pd", "Pd", "Pd", "Pd", "Pd", "Pd", "Pd", "Pd", "Pd", "Pd", "Pd", "Pd", "Pd", "Pd", "Pd", "Pd", "Pd", "Pd", "Pd", "Pd", "Pd", "Pd", "Pd", "Pd", "Pd", "Pd", "Pd", "Pd", "Pd", "Pd", "Pd", "Pd", "Pd", "Pd", "Pd", "Pd", "Pd", "Pd", "Pd", "Pd", "Pd", "Pd", "Pd", "Pd", "Pd", "Pd", "Pd", "Pd", "Pd", "Pd", "Pd", "Pd", "Pd", "Pd", "Pd", "Pd", "Pd", "Pd", "Pd", "Pd", "Pd", "Pd", "Pd", "Pd", "Pd", "Pd", "Pd", "Pd", "Pd", "Pd", "Pd", "Pd", "Pd", "Pd", "Pd", "Pd", "Pd", "Pd", "Pd", "Pd", "Pd", "Pd", "Pd", "Pd", "Pd", "Al"], "cell": [[8.290332, 0.0, 0.0], [0.0, 8.290332, 0.0], [0.0, -0.829033, 21.45435]], "positions": [[0.695744, 4.886372, 16.172802], [2.091264, 0.800579, 17.348278], [0.695744, 3.034109, 17.954057], [2.064949, 5.453961, 18.476661], [0.695744, -0.612617, 19.17911], [2.063409, 1.649793, 19.969394], [0.695744, 4.012375, 20.494442], [2.068969, 6.324785, 21.13811], [0.695744, 1.113697, 0.439346], [2.074354, 3.435795, 1.046373], [0.695744, 5.777669, 1.602049], [2.075952, 8.077499, 2.371109], [0.695744, 2.027328, 3.058114], [2.076482, 4.414627, 3.568841], [0.695744, 6.643767, 4.170984], [2.072672, 2.572737, 5.327568], [2.060986, 7.170404, 15.610569], [0.695744, 1.25965, 15.042775], [2.081622, 3.48583, 14.32239], [0.695744, 5.802521, 13.625544], [2.058843, -0.15928, 13.002011], [0.695744, 2.135989, 12.377561], [2.080786, 4.432609, 11.688491], [0.695744, 6.725394, 11.03513], [2.068598, 0.746135, 10.399318], [0.695744, 3.058469, 9.771541], [2.078255, 5.352703, 9.081196], [0.695744, 7.642898, 8.438153], [2.073642, 1.673913, 7.838316], [0.695744, 3.998861, 7.140621], [2.075267, 6.240922, 6.458292], [0.695744, 0.303575, 5.851125], [3.447585, 4.911632, 16.177108], [4.84091, 0.655144, 17.390169], [3.374755, 3.070974, 18.119304], [4.84091, 5.433619, 18.490711], [3.44137, -0.627, 19.22798], [4.84091, 1.659457, 19.970007], [3.463232, 4.037824, 20.570199], [4.84091, 6.339523, 21.149556], [3.457963, 1.125668, 0.442339], [4.84091, 3.436193, 1.062815], [3.459214, 5.793427, 1.629034], [4.84091, 8.085498, 2.380116], [3.456707, 2.030293, 3.061818], [4.84091, 4.421818, 3.579768], [3.454203, 6.64944, 4.17514], [4.84091, 2.571011, 5.321287], [4.84091, 7.144427, 15.548275], [3.444358, 1.191876, 14.96511], [4.84091, 3.587105, 14.072921], [3.439535, 5.846955, 13.587995], [4.84091, -0.149364, 12.96886], [3.445155, 2.127588, 12.312139], [4.84091, 4.481529, 11.582012], [3.452137, 6.759513, 11.010898], [4.84091, 0.756821, 10.375892], [3.45523, 3.063437, 9.732846], [4.84091, 5.373886, 9.034748], [3.455481, 7.655435, 8.421062], [4.84091, 1.678413, 7.823913], [3.456733, 4.002885, 7.118289], [4.84091, 6.24492, 6.442444], [3.457229, 0.311323, 5.843321], [6.234234, 4.911632, 16.177108], [7.590556, 0.800579, 17.348278], [6.307065, 3.070974, 18.119304], [7.616871, 5.453961, 18.476661], [6.24045, -0.627, 19.22798], [7.618411, 1.649793, 19.969394], [6.218588, 4.037824, 20.570199], [7.612851, 6.324785, 21.13811], [6.223857, 1.125668, 0.442339], [7.607466, 3.435795, 1.046373], [6.222606, 5.793427, 1.629034], [7.605868, 8.077499, 2.371109], [6.225113, 2.030293, 3.061818], [7.605338, 4.414627, 3.568841], [6.227617, 6.64944, 4.17514], [7.609148, 2.572737, 5.327568], [7.620834, 7.170404, 15.610569], [6.237462, 1.191876, 14.96511], [7.600198, 3.48583, 14.32239], [6.242285, 5.846955, 13.587995], [7.622977, -0.15928, 13.002011], [6.236665, 2.127588, 12.312139], [7.601034, 4.432609, 11.688491], [6.229683, 6.759513, 11.010898], [7.613222, 0.746135, 10.399318], [6.226589, 3.063437, 9.732846], [7.603565, 5.352703, 9.081196], [6.226339, 7.655435, 8.421062], [7.608178, 1.673913, 7.838316], [6.225086, 4.002885, 7.118289], [7.606553, 6.240922, 6.458292], [6.224591, 0.311323, 5.843321], [4.84091, 2.800529, 16.255892]]}, "relaxed_by_dft_angstrom": {"symbols": ["Pd", "Pd", "Pd", "Pd", "Pd", "Pd", "Pd", "Pd", "Pd", "Pd", "Pd", "Pd", "Pd", "Pd", "Pd", "Pd", "Pd", "Pd", "Pd", "Pd", "Pd", "Pd", "Pd", "Pd", "Pd", "Pd", "Pd", "Pd", "Pd", "Pd", "Pd", "Pd", "Pd", "Pd", "Pd", "Pd", "Pd", "Pd", "Pd", "Pd", "Pd", "Pd", "Pd", "Pd", "Pd", "Pd", "Pd", "Pd", "Pd", "Pd", "Pd", "Pd", "Pd", "Pd", "Pd", "Pd", "Pd", "Pd", "Pd", "Pd", "Pd", "Pd", "Pd", "Pd", "Pd", "Pd", "Pd", "Pd", "Pd", "Pd", "Pd", "Pd", "Pd", "Pd", "Pd", "Pd", "Pd", "Pd", "Pd", "Pd", "Pd", "Pd", "Pd", "Pd", "Pd", "Pd", "Pd", "Pd", "Pd", "Pd", "Pd", "Pd", "Pd", "Pd", "Pd", "Pd", "Al"], "cell": [[8.290332, 0.0, 0.0], [0.0, 8.290332, 0.0], [0.0, -0.829033, 21.45435]], "positions": [[0.695744, 4.895434, 16.179478], [2.088768, 0.789412, 17.348062], [0.695744, 3.02748, 17.955415], [2.067777, 5.44361, 18.475168], [0.695744, -0.619965, 19.176453], [2.063855, 1.643233, 19.972372], [0.695744, 4.005167, 20.494548], [2.069118, 6.323176, 21.137969], [0.695744, 1.114893, 0.434612], [2.074342, 3.436899, 1.05243], [0.695744, 5.778869, 1.599847], [2.076274, 8.087433, 2.36244], [0.695744, 2.039752, 3.060539], [2.076423, 4.426675, 3.577989], [0.695744, 6.665745, 4.163306], [2.072512, 2.572358, 5.33026], [2.064061, 7.170712, 15.599414], [0.695744, 1.253882, 15.04404], [2.076692, 3.488851, 14.327169], [0.695744, 5.802928, 13.624861], [2.060461, -0.161747, 12.997261], [0.695744, 2.136326, 12.386768], [2.080235, 4.430652, 11.692695], [0.695744, 6.718916, 11.028058], [2.068611, 0.747373, 10.41082], [0.695744, 3.056384, 9.772317], [2.078573, 5.348241, 9.074725], [0.695744, 7.639907, 8.443988], [2.073216, 1.67219, 7.846787], [0.695744, 3.998212, 7.140506], [2.075695, 6.241557, 6.447976], [0.695744, 0.307043, 5.864988], [3.449631, 4.908952, 16.17652], [4.84091, 0.656278, 17.382904], [3.374715, 3.060288, 18.116303], [4.84091, 5.419374, 18.495357], [3.443401, -0.634719, 19.221835], [4.84091, 1.655269, 19.971576], [3.461845, 4.032969, 20.568351], [4.84091, 6.337931, 21.150361], [3.458803, 1.1283, 0.437624], [4.84091, 3.438046, 1.066205], [3.459445, 5.792151, 1.626119], [4.84091, 8.094776, 2.370555], [3.456788, 2.041517, 3.065501], [4.84091, 4.433038, 3.589253], [3.454237, 6.671937, 4.164966], [4.84091, 2.571071, 5.32427], [4.84091, 7.146922, 15.539845], [3.443779, 1.196164, 14.969206], [4.84091, 3.583402, 14.083265], [3.441182, 5.843786, 13.582746], [4.84091, -0.149221, 12.960826], [3.445544, 2.132231, 12.319278], [4.84091, 4.480933, 11.58491], [3.452426, 6.753272, 11.001103], [4.84091, 0.760067, 10.38234], [3.455152, 3.062973, 9.732554], [4.84091, 5.369991, 9.028262], [3.455722, 7.65345, 8.423495], [4.84091, 1.677038, 7.830108], [3.456478, 4.001801, 7.118465], [4.84091, 6.241683, 6.431092], [3.457808, 0.314335, 5.85455], [6.232189, 4.908952, 16.17652], [7.593052, 0.789412, 17.348062], [6.307105, 3.060288, 18.116303], [7.614043, 5.44361, 18.475168], [6.238419, -0.634719, 19.221835], [7.617965, 1.643233, 19.972372], [6.219975, 4.032969, 20.568351], [7.612702, 6.323176, 21.137969], [6.223017, 1.1283, 0.437624], [7.607478, 3.436899, 1.05243], [6.222375, 5.792151, 1.626119], [7.605546, 8.087433, 2.36244], [6.225032, 2.041517, 3.065501], [7.605397, 4.426675, 3.577989], [6.227583, 6.671937, 4.164966], [7.609308, 2.572358, 5.33026], [7.617759, 7.170712, 15.599414], [6.23804, 1.196164, 14.969206], [7.605128, 3.488851, 14.327169], [6.240638, 5.843786, 13.582746], [7.621359, -0.161747, 12.997261], [6.236276, 2.132231, 12.319278], [7.601585, 4.430652, 11.692695], [6.229394, 6.753272, 11.001103], [7.613209, 0.747373, 10.41082], [6.226668, 3.062973, 9.732554], [7.603246, 5.348241, 9.074725], [6.226097, 7.65345, 8.423495], [7.608604, 1.67219, 7.846787], [6.225342, 4.001801, 7.118465], [7.606125, 6.241557, 6.447976], [6.224012, 0.314335, 5.85455], [4.84091, 2.801513, 16.260586]]}}, {"cell": "clean Σ5(100) twist boundary", "k_mesh": [4, 4, 2], "energy_eV": -698565.9906423743, "stress_GPa": [[2.1605, 0.0, -0.0], [0.0, 2.1605, -0.0], [-0.0, -0.0, -0.3227]], "total_site_moment_bohr_magnetons": 0.0, "start_made_by": "relaxation in the learned potential PET-OMat", "start_angstrom": {"symbols": ["Pd", "Pd", "Pd", "Pd", "Pd", "Pd", "Pd", "Pd", "Pd", "Pd", "Pd", "Pd", "Pd", "Pd", "Pd", "Pd", "Pd", "Pd", "Pd", "Pd", "Pd", "Pd", "Pd", "Pd", "Pd", "Pd", "Pd", "Pd", "Pd", "Pd", "Pd", "Pd", "Pd", "Pd", "Pd", "Pd", "Pd", "Pd", "Pd", "Pd", "Pd", "Pd", "Pd", "Pd", "Pd", "Pd", "Pd", "Pd", "Pd", "Pd", "Pd", "Pd", "Pd", "Pd", "Pd", "Pd", "Pd", "Pd", "Pd", "Pd", "Pd", "Pd", "Pd", "Pd", "Pd", "Pd", "Pd", "Pd", "Pd", "Pd", "Pd", "Pd", "Pd", "Pd", "Pd", "Pd", "Pd", "Pd", "Pd", "Pd", "Pd", "Pd", "Pd", "Pd", "Pd", "Pd", "Pd", "Pd", "Pd", "Pd", "Pd", "Pd", "Pd", "Pd", "Pd", "Pd", "Pd", "Pd", "Pd", "Pd"], "cell": [[8.290332, -2.763444, 0.0], [2.763444, 8.290332, 0.0], [0.0, 0.0, 20.149965]], "positions": [[8.56476, 2.975949, 16.29639], [3.108449, 2.921573, 16.29639], [2.983496, 5.668816, 16.29639], [0.290629, 0.087552, 16.29639], [8.57286, 0.150028, 16.052648], [9.954582, 4.295194, 18.255777], [4.441888, 4.322598, 18.193083], [7.218542, 1.517556, 18.193083], [1.636847, 1.545944, 18.193083], [1.650056, 4.267791, 18.193083], [0.291042, 0.158407, 0.010565], [8.57286, 0.150028, 0.010565], [8.564347, 2.905094, 0.010565], [3.037594, 2.921986, 0.010565], [3.054351, 5.668403, 0.010565], [1.636847, 1.545944, 1.978013], [1.650056, 4.267791, 1.978013], [9.954582, 4.295194, 1.915319], [4.441888, 4.322598, 1.978013], [7.218542, 1.517556, 1.978013], [3.108449, 2.921573, 3.874706], [2.983496, 5.668816, 3.874706], [5.817517, 2.850996, 3.874706], [8.57286, 0.150028, 4.118448], [8.56476, 2.975949, 3.874706], [8.25255, 2.039318, 13.949689], [2.171818, 3.233783, 13.949689], [9.954582, 4.295194, 14.193431], [6.683571, -0.170282, 13.949689], [0.602839, 1.024183, 13.949689], [1.945682, 5.154667, 12.052995], [4.146263, 3.435722, 12.052995], [6.331666, 1.813182, 12.052995], [8.57286, 0.150028, 11.990302], [8.050611, 4.013763, 12.052995], [6.626639, -0.1281, 10.085548], [0.560657, 0.967251, 10.085548], [8.294732, 2.09625, 10.085548], [2.22875, 3.191601, 10.085548], [9.954582, 4.295194, 10.085548], [8.57286, 0.150028, 8.180794], [2.523723, 1.250319, 8.118101], [1.945682, 5.154667, 8.118101], [4.146263, 3.435722, 8.118101], [6.331666, 1.813182, 8.118101], [2.171818, 3.233783, 6.221407], [9.954582, 4.295194, 5.977665], [6.683571, -0.170282, 6.221407], [0.602839, 1.024183, 6.221407], [8.25255, 2.039318, 6.221407], [3.037872, 0.212505, 16.29639], [8.635337, 5.685017, 16.29639], [5.74694, 0.141928, 16.29639], [5.817517, 2.850996, 16.29639], [5.809416, 5.676916, 16.052648], [4.427694, 1.53175, 18.255777], [7.205332, -1.20429, 18.193083], [4.455098, 7.044445, 18.193083], [7.163735, 4.309388, 18.193083], [4.4135, -1.259097, 18.193083], [5.81793, 2.921851, 0.010565], [5.809416, 5.676916, 0.010565], [3.037459, 0.14165, 0.010565], [8.564482, 5.68543, 0.010565], [5.817795, 0.141515, 0.010565], [7.163735, 4.309388, 1.978013], [4.4135, -1.259097, 1.978013], [4.427694, 1.53175, 1.915319], [7.205332, -1.20429, 1.978013], [4.455098, 7.044445, 1.978013], [8.635337, 5.685017, 3.874706], [5.74694, 0.141928, 3.874706], [0.290629, 0.087552, 3.874706], [5.809416, 5.676916, 4.118448], [3.037872, 0.212505, 3.874706], [2.725662, -0.724126, 13.949689], [7.698706, 5.997227, 13.949689], [4.427694, 1.53175, 14.193431], [3.920127, 5.356606, 13.949689], [6.129727, 3.787627, 13.949689], [4.709126, -0.372221, 12.052995], [6.909707, -2.091166, 12.052995], [3.568222, 7.34007, 12.052995], [5.809416, 5.676916, 11.990302], [2.523723, 1.250319, 12.052995], [3.863195, 5.398788, 10.085548], [6.087545, 3.730695, 10.085548], [2.767844, -0.667194, 10.085548], [7.755638, 5.955045, 10.085548], [4.427694, 1.53175, 10.085548], [5.809416, 5.676916, 8.180794], [8.050611, 4.013763, 8.118101], [4.709126, -0.372221, 8.118101], [6.909707, -2.091166, 8.118101], [3.568222, 7.34007, 8.118101], [7.698706, 5.997227, 6.221407], [4.427694, 1.53175, 5.977665], [3.920127, 5.356606, 6.221407], [6.129727, 3.787627, 6.221407], [2.725662, -0.724126, 6.221407]]}, "relaxed_by_dft_angstrom": {"symbols": ["Pd", "Pd", "Pd", "Pd", "Pd", "Pd", "Pd", "Pd", "Pd", "Pd", "Pd", "Pd", "Pd", "Pd", "Pd", "Pd", "Pd", "Pd", "Pd", "Pd", "Pd", "Pd", "Pd", "Pd", "Pd", "Pd", "Pd", "Pd", "Pd", "Pd", "Pd", "Pd", "Pd", "Pd", "Pd", "Pd", "Pd", "Pd", "Pd", "Pd", "Pd", "Pd", "Pd", "Pd", "Pd", "Pd", "Pd", "Pd", "Pd", "Pd", "Pd", "Pd", "Pd", "Pd", "Pd", "Pd", "Pd", "Pd", "Pd", "Pd", "Pd", "Pd", "Pd", "Pd", "Pd", "Pd", "Pd", "Pd", "Pd", "Pd", "Pd", "Pd", "Pd", "Pd", "Pd", "Pd", "Pd", "Pd", "Pd", "Pd", "Pd", "Pd", "Pd", "Pd", "Pd", "Pd", "Pd", "Pd", "Pd", "Pd", "Pd", "Pd", "Pd", "Pd", "Pd", "Pd", "Pd", "Pd", "Pd", "Pd"], "cell": [[8.290332, -2.763444, 0.0], [2.763444, 8.290332, 0.0], [0.0, 0.0, 20.149965]], "positions": [[8.561936, 2.984952, 16.293233], [3.117452, 2.924397, 16.293233], [2.974493, 5.665992, 16.293233], [0.293453, 0.078549, 16.293233], [8.57286, 0.150028, 16.050389], [9.954582, 4.295194, 18.257148], [4.439693, 4.324836, 18.194437], [7.22078, 1.519752, 18.194437], [1.634609, 1.543749, 18.194437], [1.652252, 4.265553, 18.194437], [0.287101, 0.160391, 0.010565], [8.57286, 0.150028, 0.010565], [8.568288, 2.90311, 0.010565], [3.03561, 2.918045, 0.010565], [3.056334, 5.672344, 0.010565], [1.634609, 1.543749, 1.976659], [1.652252, 4.265553, 1.976659], [9.954582, 4.295194, 1.913948], [4.439693, 4.324836, 1.976659], [7.22078, 1.519752, 1.976659], [3.117452, 2.924397, 3.877863], [2.974493, 5.665992, 3.877863], [5.820341, 2.841993, 3.877863], [8.57286, 0.150028, 4.120707], [8.561936, 2.984952, 3.877863], [8.244889, 2.03381, 13.952845], [2.16631, 3.241444, 13.952845], [9.954582, 4.295194, 14.19569], [6.689079, -0.177943, 13.952845], [0.6105, 1.029691, 13.952845], [1.948781, 5.15514, 12.051642], [4.143164, 3.435249, 12.051642], [6.331193, 1.816281, 12.051642], [8.57286, 0.150028, 11.988931], [8.051084, 4.010664, 12.051642], [6.627417, -0.123757, 10.085548], [0.556313, 0.968029, 10.085548], [8.299075, 2.095472, 10.085548], [2.227972, 3.187257, 10.085548], [9.954582, 4.295194, 10.085548], [8.57286, 0.150028, 8.182165], [2.524196, 1.24722, 8.119454], [1.948781, 5.15514, 8.119454], [4.143164, 3.435249, 8.119454], [6.331193, 1.816281, 8.119454], [2.16631, 3.241444, 6.21825], [9.954582, 4.295194, 5.975406], [6.689079, -0.177943, 6.21825], [0.6105, 1.029691, 6.21825], [8.244889, 2.03381, 6.21825], [3.035048, 0.221508, 16.293233], [8.64434, 5.687841, 16.293233], [5.737937, 0.139104, 16.293233], [5.820341, 2.841993, 16.293233], [5.809416, 5.676916, 16.050389], [4.427694, 1.53175, 18.257148], [7.203137, -1.202052, 18.194437], [4.457336, 7.04664, 18.194437], [7.161497, 4.307193, 18.194437], [4.415696, -1.261335, 18.194437], [5.813989, 2.923835, 0.010565], [5.809416, 5.676916, 0.010565], [3.0414, 0.139666, 0.010565], [8.562498, 5.681489, 0.010565], [5.819778, 0.145456, 0.010565], [7.161497, 4.307193, 1.976659], [4.415696, -1.261335, 1.976659], [4.427694, 1.53175, 1.913948], [7.203137, -1.202052, 1.976659], [4.457336, 7.04664, 1.976659], [8.64434, 5.687841, 3.877863], [5.737937, 0.139104, 3.877863], [0.293453, 0.078549, 3.877863], [5.809416, 5.676916, 4.120707], [3.035048, 0.221508, 3.877863], [2.718001, -0.729634, 13.952845], [7.693198, 6.004888, 13.952845], [4.427694, 1.53175, 14.19569], [3.925635, 5.348945, 13.952845], [6.137388, 3.793135, 13.952845], [4.712225, -0.371748, 12.051642], [6.906608, -2.091639, 12.051642], [3.567749, 7.343169, 12.051642], [5.809416, 5.676916, 11.988931], [2.524196, 1.24722, 12.051642], [3.863973, 5.403131, 10.085548], [6.083201, 3.731473, 10.085548], [2.772187, -0.667972, 10.085548], [7.75486, 5.950701, 10.085548], [4.427694, 1.53175, 10.085548], [5.809416, 5.676916, 8.182165], [8.051084, 4.010664, 8.119454], [4.712225, -0.371748, 8.119454], [6.906608, -2.091639, 8.119454], [3.567749, 7.343169, 8.119454], [7.693198, 6.004888, 6.21825], [4.427694, 1.53175, 5.975406], [3.925635, 5.348945, 6.21825], [6.137388, 3.793135, 6.21825], [2.718001, -0.729634, 6.21825]]}}, {"cell": "Σ5(100) twist boundary with one Al", "site": "in place of one Pd, 0.2 Å from site 1, with like sites only 2.55 Å apart, 10 neighbours at 2.43–3.06 Å and the next at 3.69", "energy_from_the_grain_eV": -0.109, "k_mesh": [4, 4, 2], "energy_eV": -692123.6408718466, "stress_GPa": [[2.4017, -0.0259, 0.4008], [-0.0259, 2.4053, 0.0096], [0.4008, 0.0096, -0.023]], "total_site_moment_bohr_magnetons": 0.0, "start_made_by": "relaxation in the learned potential PET-OMat", "start_angstrom": {"symbols": ["Pd", "Pd", "Pd", "Pd", "Pd", "Pd", "Pd", "Pd", "Pd", "Pd", "Pd", "Pd", "Pd", "Pd", "Pd", "Pd", "Pd", "Pd", "Pd", "Pd", "Pd", "Pd", "Pd", "Pd", "Pd", "Pd", "Pd", "Pd", "Pd", "Pd", "Pd", "Pd", "Pd", "Pd", "Pd", "Pd", "Pd", "Pd", "Pd", "Pd", "Pd", "Pd", "Pd", "Pd", "Pd", "Pd", "Pd", "Pd", "Pd", "Pd", "Pd", "Al", "Pd", "Pd", "Pd", "Pd", "Pd", "Pd", "Pd", "Pd", "Pd", "Pd", "Pd", "Pd", "Pd", "Pd", "Pd", "Pd", "Pd", "Pd", "Pd", "Pd", "Pd", "Pd", "Pd", "Pd", "Pd", "Pd", "Pd", "Pd", "Pd", "Pd", "Pd", "Pd", "Pd", "Pd", "Pd", "Pd", "Pd", "Pd", "Pd", "Pd", "Pd", "Pd", "Pd", "Pd", "Pd", "Pd", "Pd", "Pd"], "cell": [[8.290332, -2.763444, 0.0], [2.763444, 8.290332, 0.0], [0.0, 0.0, 20.149965]], "positions": [[8.454452, 3.132267, 16.224917], [3.035704, 2.926797, 16.318082], [2.900598, 5.657519, 16.27322], [0.087722, 0.0879, 16.285496], [8.518147, 0.159095, 16.053322], [9.855364, 4.301123, 18.251858], [4.360303, 4.329848, 18.190809], [7.138947, 1.515584, 18.139545], [1.524476, 1.546641, 18.18478], [1.553154, 4.292835, 18.172375], [0.197107, 0.167566, 0.005973], [8.488719, 0.165532, -7.2e-05], [8.485369, 2.90276, 0.00642], [2.954408, 2.918475, -0.003128], [2.981265, 5.671786, 0.007019], [1.557183, 1.552222, 1.97099], [1.583469, 4.276613, 1.978064], [9.889145, 4.292183, 1.916316], [4.367563, 4.323497, 1.975542], [7.148882, 1.518722, 1.983849], [3.054417, 2.921907, 3.868181], [2.918366, 5.66021, 3.897495], [5.746663, 2.848829, 3.876159], [8.536922, 0.158346, 4.120895], [8.489996, 2.994704, 3.88918], [8.364192, 2.027134, 13.934059], [2.259945, 3.253294, 13.93799], [10.011981, 4.301857, 14.186503], [6.803781, -0.145776, 13.941858], [0.745098, 1.02878, 13.995185], [2.04029, 5.163627, 12.045973], [4.243999, 3.449165, 12.066132], [6.417292, 1.828511, 12.061233], [8.666053, 0.139151, 11.985273], [8.133975, 4.034802, 12.070514], [6.708362, -0.126295, 10.09984], [0.642048, 0.961837, 10.094518], [8.376837, 2.099062, 10.094097], [2.314186, 3.189096, 10.092217], [10.034932, 4.305837, 10.099766], [8.639634, 0.145559, 8.192434], [2.596423, 1.247665, 8.132755], [2.022472, 5.161194, 8.136302], [4.220347, 3.441514, 8.123124], [6.401347, 1.821765, 8.12535], [2.226154, 3.248478, 6.238117], [9.988028, 4.302295, 5.983512], [6.742872, -0.168228, 6.215805], [0.685237, 1.032012, 6.206256], [8.320078, 2.032124, 6.237925], [2.901008, 0.252559, 16.273664], [8.532145, 5.683641, 16.456342], [5.615931, 0.027028, 16.215038], [5.717302, 2.83354, 16.293475], [5.833365, 5.684116, 16.067681], [4.352597, 1.506487, 18.235423], [7.079287, -1.202516, 18.171034], [4.355817, 7.05592, 18.171779], [7.079512, 4.312981, 18.19858], [4.316435, -1.264304, 18.187417], [5.730364, 2.906805, 0.004565], [5.72288, 5.679719, 0.013021], [2.94699, 0.148453, 0.007076], [8.47748, 5.684413, 0.02167], [5.737219, 0.146516, 0.0057], [7.088235, 4.301429, 1.971279], [4.337417, -1.25399, 1.979013], [4.352928, 1.525382, 1.917033], [7.128243, -1.192636, 1.975151], [4.382033, 7.048769, 1.982282], [8.580479, 5.68319, 3.86242], [5.677383, 0.131632, 3.898527], [0.218908, 0.090121, 3.876067], [5.772224, 5.683133, 4.118635], [2.959196, 0.233809, 3.886876], [2.852665, -0.755605, 13.944798], [7.860576, 6.015353, 14.138833], [4.481832, 1.537187, 14.189197], [4.009743, 5.358094, 13.978152], [6.262096, 3.80123, 13.994616], [4.818637, -0.392664, 12.074992], [6.998824, -2.092625, 12.085403], [3.663664, 7.346897, 12.073747], [5.913842, 5.67204, 12.021916], [2.623644, 1.242527, 12.054146], [3.948008, 5.411286, 10.095244], [6.164411, 3.740894, 10.097353], [2.862177, -0.674003, 10.101768], [7.838939, 5.952746, 10.092923], [4.514441, 1.536125, 10.096024], [5.876534, 5.676433, 8.186662], [8.118947, 4.015313, 8.130052], [4.78937, -0.368844, 8.132732], [6.9837, -2.088034, 8.120887], [3.638838, 7.348095, 8.123816], [7.753243, 6.01276, 6.231719], [4.461165, 1.538425, 5.986277], [3.976907, 5.358244, 6.216318], [6.210853, 3.794918, 6.204375], [2.79212, -0.730763, 6.233446]]}, "relaxed_by_dft_angstrom": {"symbols": ["Pd", "Pd", "Pd", "Pd", "Pd", "Pd", "Pd", "Pd", "Pd", "Pd", "Pd", "Pd", "Pd", "Pd", "Pd", "Pd", "Pd", "Pd", "Pd", "Pd", "Pd", "Pd", "Pd", "Pd", "Pd", "Pd", "Pd", "Pd", "Pd", "Pd", "Pd", "Pd", "Pd", "Pd", "Pd", "Pd", "Pd", "Pd", "Pd", "Pd", "Pd", "Pd", "Pd", "Pd", "Pd", "Pd", "Pd", "Pd", "Pd", "Pd", "Pd", "Al", "Pd", "Pd", "Pd", "Pd", "Pd", "Pd", "Pd", "Pd", "Pd", "Pd", "Pd", "Pd", "Pd", "Pd", "Pd", "Pd", "Pd", "Pd", "Pd", "Pd", "Pd", "Pd", "Pd", "Pd", "Pd", "Pd", "Pd", "Pd", "Pd", "Pd", "Pd", "Pd", "Pd", "Pd", "Pd", "Pd", "Pd", "Pd", "Pd", "Pd", "Pd", "Pd", "Pd", "Pd", "Pd", "Pd", "Pd", "Pd"], "cell": [[8.290332, -2.763444, 0.0], [2.763444, 8.290332, 0.0], [0.0, 0.0, 20.149965]], "positions": [[8.461662, 3.124253, 16.228408], [3.036385, 2.926378, 16.318653], [2.907117, 5.653791, 16.275735], [0.079696, 0.091847, 16.281131], [8.527022, 0.154529, 16.047038], [9.858125, 4.299802, 18.248152], [4.365368, 4.32928, 18.191327], [7.140308, 1.514839, 18.136764], [1.523521, 1.547151, 18.183883], [1.555275, 4.291947, 18.171952], [0.196345, 0.168062, 0.004955], [8.488788, 0.167228, -0.000948], [8.486755, 2.903311, 0.004246], [2.955787, 2.918586, -0.002213], [2.986098, 5.669488, 0.007181], [1.555003, 1.553825, 1.971019], [1.58493, 4.278809, 1.977853], [9.890062, 4.293544, 1.912227], [4.372684, 4.322771, 1.977706], [7.147762, 1.517262, 1.983923], [3.055491, 2.921371, 3.867898], [2.921986, 5.662662, 3.897448], [5.749153, 2.848091, 3.876135], [8.541606, 0.159317, 4.120285], [8.493325, 2.993448, 3.887209], [8.361773, 2.038393, 13.932454], [2.24953, 3.254694, 13.940492], [10.012956, 4.296804, 14.181617], [6.801194, -0.137406, 13.940591], [0.745568, 1.022398, 13.993058], [2.033646, 5.165755, 12.046242], [4.238408, 3.45151, 12.070617], [6.411687, 1.831102, 12.06573], [8.663889, 0.142755, 11.988035], [8.130359, 4.038857, 12.068966], [6.708146, -0.127302, 10.101777], [0.644898, 0.961541, 10.095846], [8.371837, 2.099057, 10.094711], [2.311851, 3.190964, 10.093332], [10.033548, 4.306586, 10.098859], [8.63999, 0.144502, 8.191611], [2.596472, 1.247199, 8.134125], [2.018957, 5.162209, 8.135243], [4.219903, 3.442198, 8.123335], [6.400651, 1.820786, 8.126007], [2.225422, 3.247022, 6.238652], [9.983359, 4.302617, 5.984234], [6.741345, -0.169138, 6.215894], [0.687212, 1.028851, 6.206578], [8.320888, 2.032497, 6.237631], [2.89892, 0.25499, 16.273578], [8.52041, 5.674236, 16.468804], [5.623052, 0.025268, 16.214822], [5.719688, 2.839273, 16.29385], [5.838676, 5.690827, 16.067993], [4.353943, 1.50904, 18.233557], [7.079596, -1.205367, 18.163623], [4.354619, 7.057011, 18.167876], [7.0848, 4.315267, 18.194719], [4.315453, -1.25987, 18.182461], [5.732578, 2.904075, 0.00506], [5.726165, 5.679223, 0.011182], [2.943757, 0.148573, 0.006297], [8.47832, 5.686177, 0.014612], [5.736214, 0.144274, 0.00194], [7.091856, 4.300932, 1.96753], [4.3359, -1.25482, 1.978072], [4.350408, 1.522037, 1.91876], [7.125719, -1.192115, 1.972025], [4.381448, 7.048985, 1.984169], [8.579704, 5.678298, 3.861683], [5.676767, 0.127831, 3.898723], [0.214081, 0.096076, 3.87473], [5.779819, 5.680281, 4.118415], [2.955387, 0.233452, 3.888538], [2.863986, -0.760385, 13.944392], [7.878351, 6.006829, 14.144405], [4.471022, 1.536782, 14.194951], [4.004691, 5.364323, 13.978126], [6.252648, 3.808721, 13.994074], [4.819466, -0.392358, 12.078549], [7.003139, -2.092461, 12.087781], [3.66506, 7.344139, 12.074996], [5.914275, 5.672871, 12.023261], [2.621685, 1.242685, 12.057208], [3.945099, 5.410566, 10.095375], [6.161697, 3.742592, 10.099313], [2.861957, -0.675853, 10.103063], [7.839577, 5.955719, 10.095751], [4.513179, 1.537144, 10.098341], [5.876841, 5.677116, 8.186958], [8.115847, 4.016357, 8.131387], [4.789951, -0.368966, 8.134036], [6.98547, -2.088265, 8.120768], [3.638804, 7.346424, 8.12369], [7.75291, 6.010615, 6.232133], [4.456806, 1.536111, 5.986663], [3.974993, 5.359318, 6.216699], [6.208908, 3.792511, 6.205786], [2.797071, -0.732888, 6.234842]]}}, {"cell": "Σ5(100) twist boundary with one Al", "site": "in place of one Pd, 0.0 Å from site 3, with like sites only 2.72 Å apart, 12 neighbours at 2.65–2.85 Å and the next at 3.87", "energy_from_the_grain_eV": -0.058, "k_mesh": [4, 4, 2], "energy_eV": -692123.5908318402, "stress_GPa": [[2.3748, -0.0008, -0.0203], [-0.0008, 2.3581, -0.0496], [-0.0203, -0.0496, -0.0817]], "total_site_moment_bohr_magnetons": 0.0, "start_made_by": "relaxation in the learned potential PET-OMat", "start_angstrom": {"symbols": ["Pd", "Pd", "Pd", "Pd", "Pd", "Pd", "Pd", "Pd", "Pd", "Pd", "Pd", "Pd", "Pd", "Pd", "Pd", "Pd", "Pd", "Pd", "Pd", "Pd", "Pd", "Pd", "Pd", "Pd", "Pd", "Pd", "Pd", "Pd", "Pd", "Pd", "Pd", "Pd", "Pd", "Pd", "Pd", "Pd", "Pd", "Pd", "Pd", "Pd", "Pd", "Pd", "Pd", "Pd", "Pd", "Pd", "Pd", "Pd", "Pd", "Pd", "Pd", "Pd", "Pd", "Pd", "Pd", "Pd", "Pd", "Pd", "Pd", "Pd", "Pd", "Pd", "Pd", "Pd", "Pd", "Pd", "Pd", "Pd", "Pd", "Pd", "Pd", "Pd", "Pd", "Pd", "Pd", "Pd", "Pd", "Pd", "Pd", "Pd", "Al", "Pd", "Pd", "Pd", "Pd", "Pd", "Pd", "Pd", "Pd", "Pd", "Pd", "Pd", "Pd", "Pd", "Pd", "Pd", "Pd", "Pd", "Pd", "Pd"], "cell": [[8.290332, -2.763444, 0.0], [2.763444, 8.290332, 0.0], [0.0, 0.0, 20.149965]], "positions": [[8.564052, 2.998675, 16.281973], [3.120564, 2.934306, 16.296281], [2.981031, 5.676684, 16.291994], [0.300167, 0.088744, 16.288242], [8.580663, 0.158129, 16.052256], [9.95733, 4.308952, 18.251356], [4.446518, 4.336774, 18.19555], [7.22816, 1.535627, 18.194592], [1.640753, 1.555587, 18.195857], [1.657312, 4.281135, 18.196581], [0.292127, 0.171076, 0.012139], [8.579078, 0.161939, 0.01363], [8.574397, 2.916713, 0.012586], [3.041237, 2.930074, 0.013882], [3.061829, 5.68548, 0.011607], [1.640164, 1.553982, 1.981635], [1.658046, 4.27684, 1.980986], [9.959302, 4.305786, 1.919975], [4.444852, 4.335675, 1.979574], [7.227329, 1.531452, 1.980776], [3.122764, 2.935776, 3.884921], [2.980386, 5.676215, 3.8825], [5.825181, 2.853296, 3.882552], [8.576568, 0.155807, 4.125961], [8.565858, 2.994111, 3.887215], [8.227025, 2.012295, 13.952342], [2.174183, 3.240842, 13.95126], [9.944798, 4.304595, 14.191831], [6.648446, -0.192272, 13.931827], [0.607635, 1.037893, 13.943857], [1.943229, 5.153602, 12.059746], [4.142765, 3.445612, 12.054038], [6.280212, 1.757823, 12.066725], [8.576892, 0.141614, 11.99593], [8.041627, 3.99154, 12.056626], [6.595498, -0.137919, 10.120788], [0.558032, 0.963493, 10.101884], [8.286238, 2.07615, 10.101033], [2.235568, 3.178004, 10.09903], [9.941246, 4.290902, 10.097077], [8.573643, 0.141056, 8.197193], [2.528525, 1.241169, 8.132387], [1.943775, 5.149567, 8.130789], [4.143204, 3.434911, 8.132859], [6.325833, 1.80234, 8.133473], [2.167258, 3.2369, 6.226654], [9.947983, 4.293225, 5.984613], [6.68816, -0.187233, 6.222797], [0.606839, 1.028144, 6.232361], [8.240566, 2.024897, 6.225031], [3.043323, 0.231554, 16.294587], [8.650313, 5.711002, 16.276372], [5.751669, 0.159805, 16.29652], [5.819714, 2.857605, 16.29113], [5.820797, 5.688011, 16.04323], [4.434518, 1.543775, 18.261634], [7.210128, -1.189935, 18.195302], [4.462953, 7.057795, 18.193651], [7.170159, 4.322015, 18.190291], [4.423857, -1.250571, 18.192308], [5.82101, 2.936811, 0.01338], [5.816518, 5.688589, 0.012272], [3.04703, 0.150203, 0.012853], [8.569043, 5.693053, 0.012684], [5.826621, 0.157146, 0.01308], [7.168171, 4.318688, 1.982053], [4.421276, -1.250698, 1.980886], [4.432592, 1.542846, 1.917939], [7.208716, -1.192661, 1.98066], [4.462269, 7.057643, 1.980044], [8.649782, 5.700921, 3.886214], [5.74522, 0.151455, 3.880335], [0.298675, 0.086856, 3.886053], [5.811177, 5.684821, 4.126883], [3.040573, 0.230099, 3.88393], [2.738165, -0.719735, 13.94037], [7.679889, 6.01617, 13.915936], [4.428497, 1.51213, 14.182915], [3.930677, 5.355962, 13.950531], [6.131732, 3.78745, 13.941027], [4.691067, -0.372934, 12.080769], [6.878676, -2.078958, 12.047973], [3.562541, 7.345418, 12.059486], [5.82629, 5.703067, 11.988913], [2.574081, 1.215469, 12.066489], [3.864229, 5.409998, 10.096628], [6.079188, 3.721693, 10.102716], [2.794468, -0.666551, 10.112499], [7.744926, 5.969881, 10.116319], [4.428805, 1.501923, 10.112701], [5.808089, 5.678381, 8.196396], [8.042416, 3.999235, 8.13392], [4.70939, -0.376905, 8.115994], [6.894408, -2.09359, 8.137208], [3.559416, 7.342992, 8.13206], [7.687132, 5.993037, 6.226661], [4.427821, 1.532618, 5.979566], [3.920084, 5.350247, 6.226902], [6.130438, 3.788493, 6.231475], [2.711084, -0.730633, 6.222656]]}, "relaxed_by_dft_angstrom": {"symbols": ["Pd", "Pd", "Pd", "Pd", "Pd", "Pd", "Pd", "Pd", "Pd", "Pd", "Pd", "Pd", "Pd", "Pd", "Pd", "Pd", "Pd", "Pd", "Pd", "Pd", "Pd", "Pd", "Pd", "Pd", "Pd", "Pd", "Pd", "Pd", "Pd", "Pd", "Pd", "Pd", "Pd", "Pd", "Pd", "Pd", "Pd", "Pd", "Pd", "Pd", "Pd", "Pd", "Pd", "Pd", "Pd", "Pd", "Pd", "Pd", "Pd", "Pd", "Pd", "Pd", "Pd", "Pd", "Pd", "Pd", "Pd", "Pd", "Pd", "Pd", "Pd", "Pd", "Pd", "Pd", "Pd", "Pd", "Pd", "Pd", "Pd", "Pd", "Pd", "Pd", "Pd", "Pd", "Pd", "Pd", "Pd", "Pd", "Pd", "Pd", "Al", "Pd", "Pd", "Pd", "Pd", "Pd", "Pd", "Pd", "Pd", "Pd", "Pd", "Pd", "Pd", "Pd", "Pd", "Pd", "Pd", "Pd", "Pd", "Pd"], "cell": [[8.290332, -2.763444, 0.0], [2.763444, 8.290332, 0.0], [0.0, 0.0, 20.149965]], "positions": [[8.565381, 3.001291, 16.281681], [3.118201, 2.929984, 16.296331], [2.980889, 5.676918, 16.293025], [0.301257, 0.092653, 16.288126], [8.583097, 0.159835, 16.049957], [9.956359, 4.310261, 18.249766], [4.446753, 4.336219, 18.194112], [7.228974, 1.538429, 18.195234], [1.641927, 1.555858, 18.196104], [1.657301, 4.281626, 18.195587], [0.291926, 0.171638, 0.01171], [8.5797, 0.163907, 0.013499], [8.573854, 2.918672, 0.012135], [3.042357, 2.930077, 0.014357], [3.060944, 5.684957, 0.011348], [1.640238, 1.554402, 1.981068], [1.65786, 4.277372, 1.981013], [9.959023, 4.306133, 1.919487], [4.445735, 4.335865, 1.980221], [7.227393, 1.532437, 1.981127], [3.122098, 2.934653, 3.883606], [2.981618, 5.677632, 3.882354], [5.824747, 2.854155, 3.883297], [8.578617, 0.153659, 4.124908], [8.566479, 2.992638, 3.887272], [8.229068, 2.015672, 13.9514], [2.1761, 3.239456, 13.950172], [9.945421, 4.307361, 14.188753], [6.639369, -0.187628, 13.930144], [0.597073, 1.036876, 13.938621], [1.942719, 5.15389, 12.059645], [4.143007, 3.449692, 12.05511], [6.274236, 1.747623, 12.069135], [8.57828, 0.143507, 11.998229], [8.040173, 3.98878, 12.054185], [6.595232, -0.142242, 10.120152], [0.561273, 0.965308, 10.105789], [8.283726, 2.072449, 10.102795], [2.238035, 3.17703, 10.101377], [9.938384, 4.293754, 10.098481], [8.579528, 0.139881, 8.195336], [2.530515, 1.240961, 8.131884], [1.943413, 5.149959, 8.131243], [4.146652, 3.436842, 8.135495], [6.327486, 1.797144, 8.13481], [2.172907, 3.235154, 6.227163], [9.948401, 4.292799, 5.985821], [6.689772, -0.190046, 6.223247], [0.610111, 1.02624, 6.230617], [8.243653, 2.023308, 6.225228], [3.045229, 0.224539, 16.298108], [8.650292, 5.715382, 16.27377], [5.758809, 0.163202, 16.301601], [5.821166, 2.860954, 16.290414], [5.820482, 5.687704, 16.039357], [4.435056, 1.545299, 18.260578], [7.212479, -1.188796, 18.195742], [4.460825, 7.056584, 18.193261], [7.170167, 4.324903, 18.188933], [4.423559, -1.249074, 18.19225], [5.820997, 2.937079, 0.013571], [5.816563, 5.688219, 0.01141], [3.046002, 0.149917, 0.012025], [8.568702, 5.69491, 0.012062], [5.825835, 0.157814, 0.01355], [7.167973, 4.319313, 1.982217], [4.420252, -1.250528, 1.981729], [4.432382, 1.541788, 1.919032], [7.208162, -1.191523, 1.979521], [4.462032, 7.057681, 1.97949], [8.649081, 5.700565, 3.885556], [5.747313, 0.151804, 3.881311], [0.297004, 0.088226, 3.884663], [5.812224, 5.682908, 4.128255], [3.040319, 0.228641, 3.88449], [2.744743, -0.713592, 13.937636], [7.679177, 6.008545, 13.910828], [4.426499, 1.512242, 14.185273], [3.926024, 5.365047, 13.951279], [6.125375, 3.782293, 13.934842], [4.686291, -0.381172, 12.067811], [6.872548, -2.072313, 12.047239], [3.559179, 7.347946, 12.059373], [5.821833, 5.701664, 11.992602], [2.579107, 1.218167, 12.071505], [3.863293, 5.412659, 10.097407], [6.077813, 3.719414, 10.106551], [2.793541, -0.664857, 10.116956], [7.740932, 5.972818, 10.119635], [4.429221, 1.498269, 10.111968], [5.808197, 5.679556, 8.196374], [8.039684, 3.997465, 8.138183], [4.70785, -0.379811, 8.114734], [6.895962, -2.09255, 8.138544], [3.558761, 7.344061, 8.132596], [7.69048, 5.987213, 6.227711], [4.430163, 1.531661, 5.981564], [3.920836, 5.350615, 6.226577], [6.130419, 3.78475, 6.234089], [2.716366, -0.732974, 6.222844]]}}, {"cell": "Σ5(100) twist boundary with one Al", "site": "in place of one Pd, 0.0 Å from site 4, 12 neighbours at 2.69–2.75 Å and the next at 3.81", "energy_from_the_grain_eV": 0.113, "k_mesh": [4, 4, 2], "energy_eV": -692123.420217778, "stress_GPa": [[2.3358, 0.0, -0.0], [0.0, 2.3358, -0.0], [-0.0, -0.0, -0.1187]], "total_site_moment_bohr_magnetons": 0.0, "start_made_by": "relaxation in the learned potential PET-OMat", "start_angstrom": {"symbols": ["Pd", "Pd", "Pd", "Pd", "Pd", "Pd", "Pd", "Pd", "Pd", "Pd", "Pd", "Pd", "Pd", "Pd", "Pd", "Pd", "Pd", "Pd", "Pd", "Pd", "Pd", "Pd", "Pd", "Pd", "Pd", "Pd", "Pd", "Pd", "Pd", "Pd", "Pd", "Pd", "Pd", "Pd", "Pd", "Pd", "Pd", "Pd", "Pd", "Pd", "Pd", "Pd", "Pd", "Pd", "Pd", "Pd", "Pd", "Pd", "Pd", "Pd", "Pd", "Pd", "Pd", "Pd", "Pd", "Al", "Pd", "Pd", "Pd", "Pd", "Pd", "Pd", "Pd", "Pd", "Pd", "Pd", "Pd", "Pd", "Pd", "Pd", "Pd", "Pd", "Pd", "Pd", "Pd", "Pd", "Pd", "Pd", "Pd", "Pd", "Pd", "Pd", "Pd", "Pd", "Pd", "Pd", "Pd", "Pd", "Pd", "Pd", "Pd", "Pd", "Pd", "Pd", "Pd", "Pd", "Pd", "Pd", "Pd", "Pd"], "cell": [[8.290332, -2.763444, 0.0], [2.763444, 8.290332, 0.0], [0.0, 0.0, 20.149965]], "positions": [[8.554987, 2.991521, 16.304933], [3.127181, 2.92527, 16.327736], [2.97211, 5.661795, 16.304933], [0.301836, 0.078918, 16.304933], [8.573577, 0.153497, 16.066475], [9.955299, 4.298663, 18.2646], [4.439791, 4.287377, 18.203568], [7.180569, 1.52384, 18.203568], [1.676254, 1.546598, 18.203568], [1.638772, 4.27261, 18.199324], [0.30199, 0.156889, 0.011773], [8.573577, 0.153497, 0.00647], [8.554833, 2.913549, 0.011773], [3.057944, 2.897285, -0.020391], [3.05008, 5.661641, 0.011773], [1.64647, 1.542048, 1.969186], [1.643353, 4.265232, 1.974587], [9.955299, 4.298663, 1.913583], [4.435241, 4.317161, 1.969186], [7.210353, 1.52839, 1.969186], [3.112806, 2.926563, 3.881504], [2.967976, 5.661969, 3.878222], [5.819755, 2.850825, 3.881504], [8.573577, 0.153497, 4.118728], [8.555161, 2.995655, 3.878222], [8.248657, 2.036685, 13.962299], [2.171378, 3.23731, 13.962138], [9.955299, 4.298663, 14.203882], [6.685445, -0.166872, 13.962138], [0.608166, 1.033753, 13.962299], [1.949199, 5.156755, 12.061409], [4.143322, 3.438807, 12.059869], [6.332, 1.820309, 12.059869], [8.573577, 0.153497, 11.995257], [8.049947, 4.014431, 12.061409], [6.628443, -0.120016, 10.091756], [0.556939, 0.970686, 10.092366], [8.299882, 2.099753, 10.092366], [2.22838, 3.190454, 10.091756], [9.955299, 4.298663, 10.094386], [8.573577, 0.153497, 8.187231], [2.524568, 1.249711, 8.124466], [1.949349, 5.159194, 8.124363], [4.142903, 3.439062, 8.124466], [6.332254, 1.820727, 8.124466], [2.165787, 3.244425, 6.222905], [9.955299, 4.298663, 5.979007], [6.691036, -0.173987, 6.222905], [0.610656, 1.032228, 6.219336], [8.246166, 2.03821, 6.219336], [3.03836, 0.233989, 16.327736], [8.648157, 5.698976, 16.304933], [5.729642, 0.145168, 16.327736], [5.818463, 2.836449, 16.327736], [5.810133, 5.680385, 16.066475], [4.428411, 1.535219, 18.254814], [7.218051, -1.202171, 18.199324], [4.454465, 7.035911, 18.199324], [7.165802, 4.324859, 18.199324], [4.417032, -1.216938, 18.203568], [5.790477, 2.905687, -0.020391], [5.810133, 5.680385, 0.00647], [3.066346, 0.164751, -0.020391], [8.570185, 5.69913, 0.011773], [5.798878, 0.173154, -0.020391], [7.158425, 4.320278, 1.974587], [4.421582, -1.246722, 1.969186], [4.428411, 1.535219, 1.926771], [7.21347, -1.194794, 1.974587], [4.461842, 7.040492, 1.974587], [8.652291, 5.698802, 3.878222], [5.744017, 0.143875, 3.881504], [0.301662, 0.074784, 3.878222], [5.810133, 5.680385, 4.118728], [3.037068, 0.219613, 3.881504], [2.72632, -0.721815, 13.962138], [7.693322, 6.005306, 13.962299], [4.428411, 1.535219, 14.217002], [3.926945, 5.355464, 13.962299], [6.130503, 3.792253, 13.962138], [4.713501, -0.368369, 12.059869], [6.907624, -2.086316, 12.061409], [3.57032, 7.346339, 12.061409], [5.810133, 5.680385, 11.995257], [2.524823, 1.25013, 12.059869], [3.863878, 5.40669, 10.092366], [6.083646, 3.735251, 10.091756], [2.773176, -0.664813, 10.091756], [7.756389, 5.954079, 10.092366], [4.428411, 1.535219, 10.091687], [5.810133, 5.680385, 8.187231], [8.052386, 4.014282, 8.124363], [4.713919, -0.368624, 8.124466], [6.907474, -2.088756, 8.124363], [3.56788, 7.346489, 8.124363], [7.694847, 6.007796, 6.219336], [4.428411, 1.535219, 5.979723], [3.92542, 5.352974, 6.219336], [6.137617, 3.797843, 6.222905], [2.719205, -0.727405, 6.222905]]}, "relaxed_by_dft_angstrom": {"symbols": ["Pd", "Pd", "Pd", "Pd", "Pd", "Pd", "Pd", "Pd", "Pd", "Pd", "Pd", "Pd", "Pd", "Pd", "Pd", "Pd", "Pd", "Pd", "Pd", "Pd", "Pd", "Pd", "Pd", "Pd", "Pd", "Pd", "Pd", "Pd", "Pd", "Pd", "Pd", "Pd", "Pd", "Pd", "Pd", "Pd", "Pd", "Pd", "Pd", "Pd", "Pd", "Pd", "Pd", "Pd", "Pd", "Pd", "Pd", "Pd", "Pd", "Pd", "Pd", "Pd", "Pd", "Pd", "Pd", "Al", "Pd", "Pd", "Pd", "Pd", "Pd", "Pd", "Pd", "Pd", "Pd", "Pd", "Pd", "Pd", "Pd", "Pd", "Pd", "Pd", "Pd", "Pd", "Pd", "Pd", "Pd", "Pd", "Pd", "Pd", "Pd", "Pd", "Pd", "Pd", "Pd", "Pd", "Pd", "Pd", "Pd", "Pd", "Pd", "Pd", "Pd", "Pd", "Pd", "Pd", "Pd", "Pd", "Pd", "Pd"], "cell": [[8.290332, -2.763444, 0.0], [2.763444, 8.290332, 0.0], [0.0, 0.0, 20.149965]], "positions": [[8.554913, 2.987877, 16.309642], [3.118872, 2.920196, 16.327908], [2.975753, 5.661721, 16.309642], [0.301909, 0.082561, 16.309642], [8.573577, 0.153497, 16.066301], [9.955299, 4.298663, 18.264353], [4.436521, 4.280069, 18.202842], [7.173261, 1.52711, 18.202842], [1.683561, 1.543329, 18.202842], [1.632983, 4.274267, 18.198823], [0.30591, 0.154756, 0.010557], [8.573577, 0.153497, 0.004002], [8.550912, 2.915683, 0.010557], [3.056138, 2.896455, -0.021728], [3.047948, 5.65772, 0.010557], [1.649254, 1.53917, 1.96636], [1.637565, 4.266684, 1.975742], [9.955299, 4.298663, 1.915954], [4.432362, 4.314376, 1.96636], [7.207569, 1.531268, 1.96636], [3.107542, 2.920007, 3.879165], [2.964499, 5.656581, 3.880782], [5.813199, 2.856088, 3.879165], [8.573577, 0.153497, 4.117466], [8.549773, 2.999132, 3.880782], [8.252139, 2.036376, 13.963722], [2.178085, 3.232571, 13.959682], [9.955299, 4.298663, 14.208353], [6.678738, -0.162132, 13.959682], [0.604684, 1.034062, 13.963722], [1.948984, 5.157776, 12.063865], [4.1441, 3.440396, 12.057566], [6.333588, 1.81953, 12.057566], [8.573577, 0.153497, 11.997126], [8.050968, 4.014646, 12.063865], [6.629397, -0.121452, 10.092428], [0.556532, 0.97045, 10.092765], [8.30029, 2.099989, 10.092765], [2.227425, 3.191891, 10.092428], [9.955299, 4.298663, 10.094885], [8.573577, 0.153497, 8.185861], [2.523882, 1.250313, 8.125402], [1.949387, 5.15894, 8.124327], [4.143506, 3.439749, 8.125402], [6.332941, 1.820125, 8.125402], [2.168042, 3.243955, 6.222414], [9.955299, 4.298663, 5.979933], [6.68878, -0.173516, 6.222414], [0.609398, 1.032819, 6.220379], [8.247424, 2.03762, 6.220379], [3.043435, 0.22568, 16.327908], [8.644513, 5.699049, 16.309642], [5.73795, 0.150243, 16.327908], [5.813388, 2.844758, 16.327908], [5.810133, 5.680385, 16.066301], [4.428411, 1.535219, 18.264316], [7.22384, -1.203828, 18.198823], [4.452808, 7.030122, 18.198823], [7.167459, 4.330648, 18.198823], [4.420302, -1.209631, 18.202842], [5.789647, 2.907492, -0.021728], [5.810133, 5.680385, 0.004002], [3.067176, 0.162946, -0.021728], [8.572319, 5.70305, 0.010557], [5.800684, 0.173984, -0.021728], [7.159876, 4.326065, 1.975742], [4.424461, -1.243938, 1.96636], [4.428411, 1.535219, 1.923546], [7.219257, -1.196246, 1.975742], [4.46039, 7.034705, 1.975742], [8.655768, 5.70419, 3.880782], [5.74928, 0.150431, 3.879165], [0.30705, 0.071306, 3.880782], [5.810133, 5.680385, 4.117466], [3.043624, 0.21435, 3.879165], [2.73106, -0.715108, 13.959682], [7.693012, 6.001824, 13.963722], [4.428411, 1.535219, 14.202742], [3.927254, 5.358947, 13.963722], [6.125763, 3.785546, 13.959682], [4.712723, -0.369958, 12.057566], [6.907838, -2.087337, 12.063865], [3.569299, 7.346124, 12.063865], [5.810133, 5.680385, 11.997126], [2.523235, 1.250908, 12.057566], [3.863642, 5.407098, 10.092765], [6.085083, 3.736205, 10.092428], [2.77174, -0.665767, 10.092428], [7.756625, 5.953672, 10.092765], [4.428411, 1.535219, 10.089375], [5.810133, 5.680385, 8.185861], [8.052133, 4.014243, 8.124327], [4.713317, -0.36931, 8.125402], [6.907435, -2.088502, 8.124327], [3.568134, 7.346527, 8.124327], [7.694256, 6.006538, 6.220379], [4.428411, 1.535219, 5.983614], [3.926011, 5.354232, 6.220379], [6.137147, 3.795588, 6.222414], [2.719676, -0.72515, 6.222414]]}}, {"cell": "Σ5(100) twist boundary with one Al", "site": "interstitial, with the grains slid, 9 neighbours at 2.37–2.70 Å and the next at 3.25", "energy_from_the_grain_eV": 0.195, "k_mesh": [4, 4, 2], "energy_eV": -699109.0337981991, "stress_GPa": [[0.4892, -0.0164, 0.4072], [-0.0164, 0.4962, -0.1488], [0.4072, -0.1488, -1.5109]], "total_site_moment_bohr_magnetons": 0.0, "start_made_by": "relaxation in the learned potential PET-OMat", "start_angstrom": {"symbols": ["Pd", "Pd", "Pd", "Pd", "Pd", "Pd", "Pd", "Pd", "Pd", "Pd", "Pd", "Pd", "Pd", "Pd", "Pd", "Pd", "Pd", "Pd", "Pd", "Pd", "Pd", "Pd", "Pd", "Pd", "Pd", "Pd", "Pd", "Pd", "Pd", "Pd", "Pd", "Pd", "Pd", "Pd", "Pd", "Pd", "Pd", "Pd", "Pd", "Pd", "Pd", "Pd", "Pd", "Pd", "Pd", "Pd", "Pd", "Pd", "Pd", "Pd", "Pd", "Pd", "Pd", "Pd", "Pd", "Pd", "Pd", "Pd", "Pd", "Pd", "Pd", "Pd", "Pd", "Pd", "Pd", "Pd", "Pd", "Pd", "Pd", "Pd", "Pd", "Pd", "Pd", "Pd", "Pd", "Pd", "Pd", "Pd", "Pd", "Pd", "Pd", "Pd", "Pd", "Pd", "Pd", "Pd", "Pd", "Pd", "Pd", "Pd", "Pd", "Pd", "Pd", "Pd", "Pd", "Pd", "Pd", "Pd", "Pd", "Pd", "Al"], "cell": [[8.290332, -2.763444, 0.0], [2.763444, 8.290332, 0.0], [0.0, 0.0, 20.149965]], "positions": [[8.232891, 3.17118, 16.258969], [2.771412, 3.02701, 16.349768], [2.697473, 5.739423, 16.219238], [-0.085284, 0.2452, 16.270031], [8.399391, 0.263179, 16.198983], [9.665861, 4.402091, 18.253094], [4.103443, 4.456105, 18.249459], [6.899695, 1.638406, 18.179444], [1.346011, 1.622975, 18.240364], [1.346868, 4.416359, 18.225703], [-0.013704, 0.2584, 0.031669], [8.270389, 0.271389, 0.017678], [8.262695, 3.015345, 0.018431], [2.733996, 3.02498, 0.030973], [2.744783, 5.800334, 0.036736], [1.350238, 1.628923, 1.964363], [1.341643, 4.405114, 1.977628], [9.669809, 4.385076, 1.943158], [4.139403, 4.432701, 1.962385], [6.919934, 1.634408, 2.000722], [2.802007, 3.030008, 3.810811], [2.744591, 5.724207, 3.931319], [5.466015, 2.958355, 3.884113], [8.369951, 0.25027, 4.019178], [8.245347, 3.129416, 3.953974], [8.923426, 2.070655, 13.969754], [2.540951, 3.126973, 13.845975], [10.266124, 4.397124, 14.055228], [7.009278, -0.627629, 14.095397], [1.098151, 0.905197, 14.028681], [2.288096, 5.059459, 11.919264], [4.479955, 3.340783, 12.001469], [6.668065, 1.678392, 12.208181], [8.856504, 0.039201, 12.029987], [8.323846, 3.889693, 11.997031], [6.928055, -0.204263, 10.085245], [0.849201, 0.883363, 10.040985], [8.574564, 1.96797, 10.083452], [2.520529, 3.077402, 10.048687], [10.250851, 4.20157, 10.029753], [8.829083, 0.051822, 8.144241], [2.796467, 1.144179, 8.116849], [2.235824, 5.05325, 8.123044], [4.469573, 3.345824, 8.105893], [6.630954, 1.716568, 8.075392], [2.468995, 3.13353, 6.273479], [10.158722, 4.249621, 6.062269], [6.892431, -0.272539, 6.146463], [0.933994, 0.954138, 6.13075], [8.586397, 1.913334, 6.190088], [2.69683, 0.336594, 16.222478], [8.288518, 5.802904, 16.346061], [5.43636, 0.149939, 16.300586], [5.388535, 3.032136, 16.337577], [5.550003, 5.784584, 16.161423], [4.113249, 1.620173, 18.266026], [6.893573, -1.10326, 18.241216], [4.121956, 7.167193, 18.173159], [6.857078, 4.412001, 18.24665], [4.073068, -1.137379, 18.239735], [5.505475, 3.017095, 0.018275], [5.490258, 5.792378, 0.037357], [2.734156, 0.240649, 0.033782], [8.262428, 5.78562, 0.030588], [5.518081, 0.259039, 0.01741], [6.873744, 4.388326, 1.960166], [4.107933, -1.125905, 1.978715], [4.147675, 1.616712, 1.934343], [6.908082, -1.090061, 1.955296], [4.154422, 7.160964, 2.019785], [8.328133, 5.796864, 3.809818], [5.514173, 0.199928, 3.920039], [-0.063285, 0.200385, 3.892027], [5.607098, 5.770777, 4.026029], [2.724294, 0.365277, 3.956738], [3.068312, -0.936255, 13.954568], [7.974961, 5.817294, 13.846745], [4.481387, 1.38777, 14.115596], [4.057508, 5.314589, 13.966409], [6.325619, 3.851567, 14.003643], [5.027565, -0.486425, 12.033666], [7.234402, -2.185144, 11.959755], [3.891981, 7.26162, 11.999098], [6.07124, 5.58124, 11.929974], [2.809966, 1.127174, 11.966208], [4.179089, 5.30738, 10.022206], [6.386642, 3.607151, 10.07438], [3.07126, -0.765682, 10.03533], [8.038736, 5.852934, 10.048972], [4.756014, 1.430421, 10.0799], [6.080978, 5.57017, 8.138907], [8.310176, 3.89103, 8.124055], [5.010988, -0.45887, 8.121783], [7.21488, -2.16436, 8.103049], [3.862763, 7.253727, 8.065014], [7.992548, 5.894549, 6.272209], [4.635674, 1.486472, 6.05273], [4.13111, 5.25416, 6.156951], [6.461382, 3.7105, 6.126762], [3.059857, -0.847425, 6.194285], [6.780154, 1.637351, 14.881488]]}, "relaxed_by_dft_angstrom": {"symbols": ["Pd", "Pd", "Pd", "Pd", "Pd", "Pd", "Pd", "Pd", "Pd", "Pd", "Pd", "Pd", "Pd", "Pd", "Pd", "Pd", "Pd", "Pd", "Pd", "Pd", "Pd", "Pd", "Pd", "Pd", "Pd", "Pd", "Pd", "Pd", "Pd", "Pd", "Pd", "Pd", "Pd", "Pd", "Pd", "Pd", "Pd", "Pd", "Pd", "Pd", "Pd", "Pd", "Pd", "Pd", "Pd", "Pd", "Pd", "Pd", "Pd", "Pd", "Pd", "Pd", "Pd", "Pd", "Pd", "Pd", "Pd", "Pd", "Pd", "Pd", "Pd", "Pd", "Pd", "Pd", "Pd", "Pd", "Pd", "Pd", "Pd", "Pd", "Pd", "Pd", "Pd", "Pd", "Pd", "Pd", "Pd", "Pd", "Pd", "Pd", "Pd", "Pd", "Pd", "Pd", "Pd", "Pd", "Pd", "Pd", "Pd", "Pd", "Pd", "Pd", "Pd", "Pd", "Pd", "Pd", "Pd", "Pd", "Pd", "Pd", "Al"], "cell": [[8.290332, -2.763444, 0.0], [2.763444, 8.290332, 0.0], [0.0, 0.0, 20.149965]], "positions": [[8.25207, 3.157916, 16.257551], [2.75695, 3.031275, 16.356749], [2.713914, 5.743388, 16.228314], [-0.097392, 0.251692, 16.267702], [8.396297, 0.247414, 16.196712], [9.666779, 4.401146, 18.255788], [4.107388, 4.455515, 18.255028], [6.894271, 1.635128, 18.163457], [1.344967, 1.626198, 18.242432], [1.343678, 4.42169, 18.227513], [-0.010126, 0.256672, 0.033095], [8.2688, 0.273526, 0.014291], [8.256031, 3.016498, 0.016394], [2.736824, 3.029606, 0.03], [2.742698, 5.798596, 0.038299], [1.351657, 1.631787, 1.961334], [1.337571, 4.409391, 1.976455], [9.669163, 4.385822, 1.941625], [4.14094, 4.430832, 1.96037], [6.917199, 1.631173, 2.006662], [2.79774, 3.025837, 3.805525], [2.745646, 5.722256, 3.931594], [5.455934, 2.968148, 3.887481], [8.378904, 0.245485, 4.017277], [8.243479, 3.124427, 3.952402], [8.905756, 2.04931, 13.958674], [2.546232, 3.116855, 13.842907], [10.25926, 4.366393, 14.049295], [6.997398, -0.584419, 14.070354], [1.072022, 0.899566, 14.021674], [2.285923, 5.061058, 11.925584], [4.486643, 3.345516, 12.00028], [6.66719, 1.671906, 12.216924], [8.860651, 0.036653, 12.020351], [8.32515, 3.892218, 11.995605], [6.926738, -0.207711, 10.084255], [0.854363, 0.88136, 10.040755], [8.568264, 1.968462, 10.08359], [2.523224, 3.08506, 10.05083], [10.251413, 4.201046, 10.031747], [8.8292, 0.052918, 8.145035], [2.795981, 1.147124, 8.118663], [2.235209, 5.053912, 8.124974], [4.47525, 3.348451, 8.106621], [6.632128, 1.712286, 8.070283], [2.473216, 3.127148, 6.277385], [10.151009, 4.25208, 6.065583], [6.890891, -0.274191, 6.146478], [0.932007, 0.950673, 6.133434], [8.603206, 1.914448, 6.189276], [2.690757, 0.335879, 16.226416], [8.278167, 5.795465, 16.357299], [5.431153, 0.144873, 16.292901], [5.379613, 3.060578, 16.333739], [5.552464, 5.794718, 16.172961], [4.111526, 1.620995, 18.260662], [6.89581, -1.107021, 18.240258], [4.119487, 7.169149, 18.174709], [6.858076, 4.413573, 18.246437], [4.071563, -1.13014, 18.245348], [5.510022, 3.01169, 0.014336], [5.489782, 5.792756, 0.038985], [2.731081, 0.245023, 0.035388], [8.264664, 5.789897, 0.029693], [5.518435, 0.258081, 0.013219], [6.873822, 4.387391, 1.958674], [4.10732, -1.122761, 1.975461], [4.151179, 1.616678, 1.933795], [6.910578, -1.088437, 1.954733], [4.151832, 7.157805, 2.024581], [8.324236, 5.792639, 3.804496], [5.516564, 0.19711, 3.922127], [-0.071906, 0.210799, 3.891973], [5.614663, 5.765169, 4.021443], [2.724, 0.358288, 3.950011], [3.08738, -0.920108, 13.960677], [7.992897, 5.817006, 13.847037], [4.494426, 1.395913, 14.10321], [4.071562, 5.308884, 13.972863], [6.341032, 3.837709, 13.995402], [5.019887, -0.485495, 12.026773], [7.239867, -2.185273, 11.960378], [3.893378, 7.254927, 12.010976], [6.073083, 5.584374, 11.935871], [2.808254, 1.128824, 11.966648], [4.178534, 5.307111, 10.024817], [6.390605, 3.606085, 10.07481], [3.064407, -0.766303, 10.035672], [8.037419, 5.856894, 10.05052], [4.756605, 1.43043, 10.078286], [6.080381, 5.572393, 8.139521], [8.309998, 3.891989, 8.125044], [5.007845, -0.457217, 8.120424], [7.21746, -2.162856, 8.10632], [3.862582, 7.250894, 8.058275], [7.994315, 5.889004, 6.275626], [4.628229, 1.4872, 6.056092], [4.128694, 5.254742, 6.155998], [6.460592, 3.706495, 6.130666], [3.074121, -0.845035, 6.190769], [6.773777, 1.644021, 14.917778]]}}], "run_times": ["r²SCAN equation of state in the DFT code (1 atoms): 6 s on 16 vCPUs (AMD EPYC).", "vibrations with the learned potential PET-OMat (108 atoms): 68 s on 16 vCPUs (Intel Xeon).", "search for sites, and vibrations, with the learned potential PET-OMat, 4 runs (88 to 108 atoms): 100 to 285 s each on 16 vCPUs (AMD EPYC).", "r²SCAN relaxation, 16 runs (88 to 108 atoms): 31 to 994 s each on 16 vCPUs (AMD EPYC, Intel Xeon).", "search for the boundary's structure with the learned potential PET-OMat, 3 runs (88 to 100 atoms): 54 to 67 s each on 16 vCPUs (AMD EPYC, Intel Xeon)."]}